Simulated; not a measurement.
{"series": "N atoms in place of O in amorphous In–Ga–Zn oxide (In:Ga:Zn = 2:3:1)", "what_changes": "the site, named by the metals about the O that was taken out", "about": "These values are gathered from the members' own records, and the series may have further members that aren't given here. A pair of members is compared in the methods that have both. The methods disagree on it if two put it in opposite orders, each by more than any stated margin, and it's otherwise too close to tell if one is within that margin. Signs are counted likewise. A percentage is null where the mean size is within the margin. Agreement between methods doesn't show that they're right.", "quantities": [{"quantity": "the level (+1/−1) from the conduction edge, in eV", "methods_and_checks": ["Plane-wave PAW DFT in our DFT code, in periodic amorphous cells of about 72 metal atoms that a learned potential quenched and r²SCAN relaxed. r²SCAN found the structures, and the hybrids are single points there. DD-PBE0 has 1/ε∞ of exact exchange, and HISS is a double range-separated hybrid. Each site is an O that was chosen at random, apart from its cell's others. \"HSE06, relaxed\" is no single point, but has each structure converged again in HSE06. At each charge DFT relaxed starting structures about the site. Where a first round of those gave a form of the wanted sort, with an even number of electrons, a learned potential proposed more. The lowest form of that sort was taken, which needn't be the lowest in the cell. Where hops were searched, it then settled, step by step, into any lower minimum that it reaches with its charge kept, either over less than 0.2 eV or, if that minimum is no hop away, by a way no higher than its lowest hop. The film wasn't annealed about it. At −1 it's the ion N³⁻ at the chosen O's site, or within 2.5 Å of it. At 0 that N has one hole, and at +1 it's bonded to a neighbouring O, wherever the two then lie. A lone N with two holes, or one that is bonded to several O, wasn't searched. A single hole counts as trapped if two atoms have at least 0.45 of its spin in r²SCAN, by Hirshfeld's moments. r²SCAN tends to spread a hole, and to distort the film too little about it. It may find none where a hybrid would, and the hybrids' single points may bind one too weakly. That, or a missed form, would make the correlation energy U too low. A formation energy has the Fermi level at the same method's conduction edge, counts N from ½N₂ and O from ½O₂ at rest, and has Kumagai and Oba's correction for a charge's images. A level (q/q′) is the Fermi level at which those charges' lowest forms tie. Unless they say otherwise, levels are counted from the same method's conduction edge in the perfect cell, with its atoms at rest, so a positive one is in the band. The valence edge is that cell's highest filled level, and a level under it means that the holes would rather be in the band. Two charges' forms may lie at different places, and what is calculated from both then includes the energy of that move. A site that has no such form, as one that traps nothing, has no value. At 30 sites of ten such defects in three compositions, r²SCAN's search was repeated with up to twice the starts and other random shakes. Of their 55 forms, 51 kept their energy within 0.05 eV. The other four differed by 0.3 to 0.5 eV (20 to 35% of r²SCAN's mean gap), two each way, so a search can miss a lower form. In cells four times as large, relaxed again in r²SCAN at the lower cutoff and with no new search, 55 formation energies moved by 0.13 eV, and 39 levels by 0.12 (root mean squares; both about 9% of that gap). Those of charged added O, of two holes and of two trapped electrons moved by up to 0.5. At the same structures, 16 r²SCAN levels differed in VASP by 0.04 eV, and 47 formation energies by 0.08 (root mean squares; 3 and 6% of that gap). From each method's conduction edge, 27 two-electron levels of added O, and of N, F or Cl in an O's place, lay on average 0.60 eV higher in r²SCAN than in the RPA with G₀W₀'s edge, and 0.42 higher in HSE06 (20 and 14% of G₀W₀'s gap). DD-PBE0's and HISS's differed from the RPA's by 2 and 4% of it (root mean squares). No energy or level of this defect in an amorphous film was compared with a measurement, so those and their trends with composition are unchecked. In crystals, the enthalpies of making Zn₃N₂, GaN and InN from their metals' oxides and N₂, with O₂ given off, were compared with measured ones, at 298 K and with r²SCAN's harmonic modes. HSE06's were 8% too low (0.39 eV for each N; a root mean square), which misses our bar of 0.2 eV, DD-PBE0's 8%, r²SCAN's 6% and HISS's 3%. HSE06's changes between metals were off by 22% of the measured changes, within our bar of 50%. In crystalline ZnO, the (0/−1) level's depth under the conduction edge was compared with a measured optical threshold. HSE06's was 45% too shallow (0.95 eV), which misses our bar of 0.3 eV, r²SCAN's 72%, DD-PBE0's 30% and HISS's 27%, though a threshold can overstate a level's depth. There HSE06 puts most of the neutral form's hole on N, as is observed. The level's change between oxides is unchecked. HSE06's gap of amorphous InGaZnO₄ is 21% under measured ones, and DD-PBE0's and HISS's are 8 to 9% over."], "members": [{"member": "cell 1, site 162 (InGa2)", "r²SCAN": -0.94, "HSE06": -1.14, "DD-PBE0": -1.58, "HISS": -1.57, "HSE06, relaxed": -1.16}, {"member": "cell 1, site 82 (In2GaZn)", "r²SCAN": -0.61, "HSE06": -0.79, "DD-PBE0": -1.22, "HISS": -1.17, "HSE06, relaxed": -0.82}, {"member": "cell 2, site 158 (In2Ga)", "note": "Its charges' forms lie 2.3 Å apart.", "r²SCAN": -0.48, "HSE06": -0.7, "DD-PBE0": -1.14, "HISS": -1.13, "HSE06, relaxed": -0.73}, {"member": "cell 2, site 93 (InGa2)", "note": "Its charges' forms lie 2.3 Å apart.", "r²SCAN": -0.4, "HSE06": -0.58, "DD-PBE0": -0.99, "HISS": -0.87, "HSE06, relaxed": -0.6}, {"member": "cell 3, site 127 (InGa2Zn)", "r²SCAN": -1.13, "HSE06": -1.33, "DD-PBE0": -1.77, "HISS": -1.76, "HSE06, relaxed": -1.38}, {"member": "cell 3, site 137 (InGaZn2)", "r²SCAN": -0.88, "HSE06": -1.09, "DD-PBE0": -1.56, "HISS": -1.66, "HSE06, relaxed": -1.14}, {"member": "cell 4, site 146 (In2Ga2)", "r²SCAN": -0.98, "HSE06": -1.2, "DD-PBE0": -1.64, "HISS": -1.65}, {"member": "cell 4, site 168 (In2Ga)", "r²SCAN": -0.96, "HSE06": -1.15, "DD-PBE0": -1.58, "HISS": -1.53, "HSE06, relaxed": -1.18}, {"member": "cell 5, site 104 (In2Ga2)", "r²SCAN": -1.06, "HSE06": -1.25, "DD-PBE0": -1.69, "HISS": -1.72, "HSE06, relaxed": -1.27}, {"member": "cell 5, site 122 (InGa2)", "note": "Its defect led to a lower form of the cell.", "r²SCAN": -0.78, "HSE06": -1.01, "DD-PBE0": -1.46, "HISS": -1.49, "HSE06, relaxed": -1.04}, {"member": "cell 6, site 103 (InGa2)", "r²SCAN": -0.7, "HSE06": -0.87, "DD-PBE0": -1.3, "HISS": -1.26, "HSE06, relaxed": -0.9}, {"member": "cell 6, site 72 (InGa2)", "r²SCAN": -1.23, "HSE06": -1.38, "DD-PBE0": -1.82, "HISS": -1.83, "HSE06, relaxed": -1.41}, {"member": "cell 7, site 124 (InGa2)", "r²SCAN": -1.09, "HSE06": -1.36, "DD-PBE0": -1.82, "HISS": -1.88, "HSE06, relaxed": -1.42}, {"member": "cell 7, site 93 (In3Ga)", "note": "Its defect led to a lower form of the cell.", "r²SCAN": -0.4, "HSE06": -0.51, "DD-PBE0": -0.94, "HISS": -0.87, "HSE06, relaxed": -0.56}, {"member": "cell 8, site 117 (In2Ga2)", "r²SCAN": -0.75, "HSE06": -0.98, "DD-PBE0": -1.43, "HISS": -1.49, "HSE06, relaxed": -1.02}, {"member": "cell 8, site 137 (In2Ga2)", "r²SCAN": -0.61, "HSE06": -0.77, "DD-PBE0": -1.19, "HISS": -1.1, "HSE06, relaxed": -0.82}], "agreement": {"margin": 0.05, "all methods": {"on_each_member's_sign": {"agree": 16, "disagree": 0}, "on_each_pair's_order": {"agree": 100, "disagree": 2, "too_close_to_tell": 18}}, "HSE06 against r²SCAN": {"on_each_member's_sign": {"agree": 16, "disagree": 0}, "on_each_pair's_order": {"agree": 107, "disagree": 0, "too_close_to_tell": 13}, "mean_difference": -0.194, "mean_absolute_difference_as_percent_of_the_mean_size": 23.9, "mean_absolute_difference_in_changes_between_members_as_percent_of_their_mean_size": 13.8}, "DD-PBE0 against r²SCAN": {"on_each_member's_sign": {"agree": 16, "disagree": 0}, "on_each_pair's_order": {"agree": 105, "disagree": 0, "too_close_to_tell": 15}, "mean_difference": -0.633, "mean_absolute_difference_as_percent_of_the_mean_size": 77.9, "mean_absolute_difference_in_changes_between_members_as_percent_of_their_mean_size": 18.0}, "HISS against r²SCAN": {"on_each_member's_sign": {"agree": 16, "disagree": 0}, "on_each_pair's_order": {"agree": 102, "disagree": 2, "too_close_to_tell": 16}, "mean_difference": -0.624, "mean_absolute_difference_as_percent_of_the_mean_size": 76.8, "mean_absolute_difference_in_changes_between_members_as_percent_of_their_mean_size": 38.4}, "HSE06, relaxed against r²SCAN": {"on_each_member's_sign": {"agree": 15, "disagree": 0}, "on_each_pair's_order": {"agree": 94, "disagree": 0, "too_close_to_tell": 11}, "mean_difference": -0.229, "mean_absolute_difference_as_percent_of_the_mean_size": 28.5, "mean_absolute_difference_in_changes_between_members_as_percent_of_their_mean_size": 14.9}}}, {"quantity": "the level (+1/0) from the conduction edge, in eV", "methods_and_checks": ["Plane-wave PAW DFT in our DFT code, in periodic amorphous cells of about 72 metal atoms that a learned potential quenched and r²SCAN relaxed. r²SCAN found the structures, and the hybrids are single points there. DD-PBE0 has 1/ε∞ of exact exchange, and HISS is a double range-separated hybrid. Each site is an O that was chosen at random, apart from its cell's others. \"HSE06, relaxed\" is no single point, but has each structure converged again in HSE06. At each charge DFT relaxed starting structures about the site. Where a first round of those gave a form of the wanted sort, with an even number of electrons, a learned potential proposed more. The lowest form of that sort was taken, which needn't be the lowest in the cell. Where hops were searched, it then settled, step by step, into any lower minimum that it reaches with its charge kept, either over less than 0.2 eV or, if that minimum is no hop away, by a way no higher than its lowest hop. The film wasn't annealed about it. At −1 it's the ion N³⁻ at the chosen O's site, or within 2.5 Å of it. At 0 that N has one hole, and at +1 it's bonded to a neighbouring O, wherever the two then lie. A lone N with two holes, or one that is bonded to several O, wasn't searched. A single hole counts as trapped if two atoms have at least 0.45 of its spin in r²SCAN, by Hirshfeld's moments. r²SCAN tends to spread a hole, and to distort the film too little about it. It may find none where a hybrid would, and the hybrids' single points may bind one too weakly. That, or a missed form, would make the correlation energy U too low. A formation energy has the Fermi level at the same method's conduction edge, counts N from ½N₂ and O from ½O₂ at rest, and has Kumagai and Oba's correction for a charge's images. A level (q/q′) is the Fermi level at which those charges' lowest forms tie. Unless they say otherwise, levels are counted from the same method's conduction edge in the perfect cell, with its atoms at rest, so a positive one is in the band. The valence edge is that cell's highest filled level, and a level under it means that the holes would rather be in the band. Two charges' forms may lie at different places, and what is calculated from both then includes the energy of that move. A site that has no such form, as one that traps nothing, has no value. At 30 sites of ten such defects in three compositions, r²SCAN's search was repeated with up to twice the starts and other random shakes. Of their 55 forms, 51 kept their energy within 0.05 eV. The other four differed by 0.3 to 0.5 eV (20 to 35% of r²SCAN's mean gap), two each way, so a search can miss a lower form. In cells four times as large, relaxed again in r²SCAN at the lower cutoff and with no new search, 55 formation energies moved by 0.13 eV, and 39 levels by 0.12 (root mean squares; both about 9% of that gap). Those of charged added O, of two holes and of two trapped electrons moved by up to 0.5. At the same structures, 16 r²SCAN levels differed in VASP by 0.04 eV, and 47 formation energies by 0.08 (root mean squares; 3 and 6% of that gap). From each method's conduction edge, 27 two-electron levels of added O, and of N, F or Cl in an O's place, lay on average 0.60 eV higher in r²SCAN than in the RPA with G₀W₀'s edge, and 0.42 higher in HSE06 (20 and 14% of G₀W₀'s gap). DD-PBE0's and HISS's differed from the RPA's by 2 and 4% of it (root mean squares). No energy or level of this defect in an amorphous film was compared with a measurement, so those and their trends with composition are unchecked. In crystals, the enthalpies of making Zn₃N₂, GaN and InN from their metals' oxides and N₂, with O₂ given off, were compared with measured ones, at 298 K and with r²SCAN's harmonic modes. HSE06's were 8% too low (0.39 eV for each N; a root mean square), which misses our bar of 0.2 eV, DD-PBE0's 8%, r²SCAN's 6% and HISS's 3%. HSE06's changes between metals were off by 22% of the measured changes, within our bar of 50%. In crystalline ZnO, the (0/−1) level's depth under the conduction edge was compared with a measured optical threshold. HSE06's was 45% too shallow (0.95 eV), which misses our bar of 0.3 eV, r²SCAN's 72%, DD-PBE0's 30% and HISS's 27%, though a threshold can overstate a level's depth. There HSE06 puts most of the neutral form's hole on N, as is observed. The level's change between oxides is unchecked. HSE06's gap of amorphous InGaZnO₄ is 21% under measured ones, and DD-PBE0's and HISS's are 8 to 9% over."], "members": [{"member": "cell 1, site 162 (InGa2)", "r²SCAN": -0.99, "HSE06": -1.05, "DD-PBE0": -1.51, "HISS": -1.62, "HSE06, relaxed": -1.06}, {"member": "cell 1, site 82 (In2GaZn)", "r²SCAN": -0.3, "HSE06": -0.26, "DD-PBE0": -0.68, "HISS": -0.62, "HSE06, relaxed": -0.29}, {"member": "cell 2, site 158 (In2Ga)", "r²SCAN": -0.45, "HSE06": -0.6, "DD-PBE0": -1.1, "HISS": -1.28, "HSE06, relaxed": -0.63}, {"member": "cell 2, site 93 (InGa2)", "note": "Its charges' forms lie 2.1 Å apart.", "r²SCAN": -0.39, "HSE06": -0.41, "DD-PBE0": -0.84, "HISS": -0.76, "HSE06, relaxed": -0.44}, {"member": "cell 3, site 127 (InGa2Zn)", "r²SCAN": -1.21, "HSE06": -1.36, "DD-PBE0": -1.85, "HISS": -2.05, "HSE06, relaxed": -1.41}, {"member": "cell 3, site 137 (InGaZn2)", "r²SCAN": -0.86, "HSE06": -0.72, "DD-PBE0": -1.17, "HISS": -1.31, "HSE06, relaxed": -0.8}, {"member": "cell 4, site 146 (In2Ga2)", "r²SCAN": -0.79, "HSE06": -0.89, "DD-PBE0": -1.38, "HISS": -1.55, "HSE06, relaxed": -0.95}, {"member": "cell 4, site 168 (In2Ga)", "r²SCAN": -1.19, "HSE06": -1.29, "DD-PBE0": -1.76, "HISS": -1.87, "HSE06, relaxed": -1.3}, {"member": "cell 5, site 104 (In2Ga2)", "r²SCAN": -1.2, "HSE06": -1.25, "DD-PBE0": -1.72, "HISS": -1.83, "HSE06, relaxed": -1.28}, {"member": "cell 5, site 122 (InGa2)", "note": "Its defect led to a lower form of the cell.", "r²SCAN": -0.43, "HSE06": -0.63, "DD-PBE0": -1.13, "HISS": -1.36, "HSE06, relaxed": -0.65}, {"member": "cell 6, site 103 (InGa2)", "r²SCAN": -0.59, "HSE06": -0.61, "DD-PBE0": -1.06, "HISS": -1.09, "HSE06, relaxed": -0.63}, {"member": "cell 6, site 72 (InGa2)", "r²SCAN": -1.77, "HSE06": -1.84, "DD-PBE0": -2.32, "HISS": -2.49, "HSE06, relaxed": -1.85}, {"member": "cell 7, site 124 (InGa2)", "r²SCAN": -1.53, "HSE06": -1.67, "DD-PBE0": -2.14, "HISS": -2.26, "HSE06, relaxed": -1.73}, {"member": "cell 7, site 93 (In3Ga)", "note": "Its defect led to a lower form of the cell.", "r²SCAN": 0.25, "HSE06": 0.43, "DD-PBE0": 0.01, "HISS": 0.07, "HSE06, relaxed": 0.37}, {"member": "cell 8, site 117 (In2Ga2)", "r²SCAN": -0.6, "HSE06": -0.76, "DD-PBE0": -1.24, "HISS": -1.5, "HSE06, relaxed": -0.8}, {"member": "cell 8, site 137 (In2Ga2)", "r²SCAN": -0.17, "HSE06": -0.23, "DD-PBE0": -0.67, "HISS": -0.66, "HSE06, relaxed": -0.27}], "agreement": {"margin": 0.05, "all methods": {"on_each_member's_sign": {"agree": 15, "disagree": 0, "too_close_to_tell": 1}, "on_each_pair's_order": {"agree": 106, "disagree": 4, "too_close_to_tell": 10}}, "HSE06 against r²SCAN": {"on_each_member's_sign": {"agree": 16, "disagree": 0}, "on_each_pair's_order": {"agree": 109, "disagree": 1, "too_close_to_tell": 10}, "mean_difference": -0.0575, "mean_absolute_difference_as_percent_of_the_mean_size": 12.9, "mean_absolute_difference_in_changes_between_members_as_percent_of_their_mean_size": 19.0}, "DD-PBE0 against r²SCAN": {"on_each_member's_sign": {"agree": 15, "disagree": 0, "too_close_to_tell": 1}, "on_each_pair's_order": {"agree": 108, "disagree": 3, "too_close_to_tell": 9}, "mean_difference": -0.521, "mean_absolute_difference_as_percent_of_the_mean_size": 65.6, "mean_absolute_difference_in_changes_between_members_as_percent_of_their_mean_size": 23.6}, "HISS against r²SCAN": {"on_each_member's_sign": {"agree": 16, "disagree": 0}, "on_each_pair's_order": {"agree": 106, "disagree": 4, "too_close_to_tell": 10}, "mean_difference": -0.623, "mean_absolute_difference_as_percent_of_the_mean_size": 78.3, "mean_absolute_difference_in_changes_between_members_as_percent_of_their_mean_size": 41.4}, "HSE06, relaxed against r²SCAN": {"on_each_member's_sign": {"agree": 16, "disagree": 0}, "on_each_pair's_order": {"agree": 109, "disagree": 1, "too_close_to_tell": 10}, "mean_difference": -0.0938, "mean_absolute_difference_as_percent_of_the_mean_size": 14.8, "mean_absolute_difference_in_changes_between_members_as_percent_of_their_mean_size": 18.4}}}, {"quantity": "the level (0/−1) from the conduction edge, in eV", "methods_and_checks": ["Plane-wave PAW DFT in our DFT code, in periodic amorphous cells of about 72 metal atoms that a learned potential quenched and r²SCAN relaxed. r²SCAN found the structures, and the hybrids are single points there. DD-PBE0 has 1/ε∞ of exact exchange, and HISS is a double range-separated hybrid. Each site is an O that was chosen at random, apart from its cell's others. \"HSE06, relaxed\" is no single point, but has each structure converged again in HSE06. At each charge DFT relaxed starting structures about the site. Where a first round of those gave a form of the wanted sort, with an even number of electrons, a learned potential proposed more. The lowest form of that sort was taken, which needn't be the lowest in the cell. Where hops were searched, it then settled, step by step, into any lower minimum that it reaches with its charge kept, either over less than 0.2 eV or, if that minimum is no hop away, by a way no higher than its lowest hop. The film wasn't annealed about it. At −1 it's the ion N³⁻ at the chosen O's site, or within 2.5 Å of it. At 0 that N has one hole, and at +1 it's bonded to a neighbouring O, wherever the two then lie. A lone N with two holes, or one that is bonded to several O, wasn't searched. A single hole counts as trapped if two atoms have at least 0.45 of its spin in r²SCAN, by Hirshfeld's moments. r²SCAN tends to spread a hole, and to distort the film too little about it. It may find none where a hybrid would, and the hybrids' single points may bind one too weakly. That, or a missed form, would make the correlation energy U too low. A formation energy has the Fermi level at the same method's conduction edge, counts N from ½N₂ and O from ½O₂ at rest, and has Kumagai and Oba's correction for a charge's images. A level (q/q′) is the Fermi level at which those charges' lowest forms tie. Unless they say otherwise, levels are counted from the same method's conduction edge in the perfect cell, with its atoms at rest, so a positive one is in the band. The valence edge is that cell's highest filled level, and a level under it means that the holes would rather be in the band. Two charges' forms may lie at different places, and what is calculated from both then includes the energy of that move. A site that has no such form, as one that traps nothing, has no value. At 30 sites of ten such defects in three compositions, r²SCAN's search was repeated with up to twice the starts and other random shakes. Of their 55 forms, 51 kept their energy within 0.05 eV. The other four differed by 0.3 to 0.5 eV (20 to 35% of r²SCAN's mean gap), two each way, so a search can miss a lower form. In cells four times as large, relaxed again in r²SCAN at the lower cutoff and with no new search, 55 formation energies moved by 0.13 eV, and 39 levels by 0.12 (root mean squares; both about 9% of that gap). Those of charged added O, of two holes and of two trapped electrons moved by up to 0.5. At the same structures, 16 r²SCAN levels differed in VASP by 0.04 eV, and 47 formation energies by 0.08 (root mean squares; 3 and 6% of that gap). From each method's conduction edge, 27 two-electron levels of added O, and of N, F or Cl in an O's place, lay on average 0.60 eV higher in r²SCAN than in the RPA with G₀W₀'s edge, and 0.42 higher in HSE06 (20 and 14% of G₀W₀'s gap). DD-PBE0's and HISS's differed from the RPA's by 2 and 4% of it (root mean squares). No energy or level of this defect in an amorphous film was compared with a measurement, so those and their trends with composition are unchecked. In crystals, the enthalpies of making Zn₃N₂, GaN and InN from their metals' oxides and N₂, with O₂ given off, were compared with measured ones, at 298 K and with r²SCAN's harmonic modes. HSE06's were 8% too low (0.39 eV for each N; a root mean square), which misses our bar of 0.2 eV, DD-PBE0's 8%, r²SCAN's 6% and HISS's 3%. HSE06's changes between metals were off by 22% of the measured changes, within our bar of 50%. In crystalline ZnO, the (0/−1) level's depth under the conduction edge was compared with a measured optical threshold. HSE06's was 45% too shallow (0.95 eV), which misses our bar of 0.3 eV, r²SCAN's 72%, DD-PBE0's 30% and HISS's 27%, though a threshold can overstate a level's depth. There HSE06 puts most of the neutral form's hole on N, as is observed. The level's change between oxides is unchecked. HSE06's gap of amorphous InGaZnO₄ is 21% under measured ones, and DD-PBE0's and HISS's are 8 to 9% over."], "members": [{"member": "cell 1, site 162 (InGa2)", "r²SCAN": -0.9, "HSE06": -1.23, "DD-PBE0": -1.64, "HISS": -1.52, "HSE06, relaxed": -1.27}, {"member": "cell 1, site 82 (In2GaZn)", "r²SCAN": -0.92, "HSE06": -1.31, "DD-PBE0": -1.75, "HISS": -1.71, "HSE06, relaxed": -1.36}, {"member": "cell 2, site 158 (In2Ga)", "r²SCAN": -0.52, "HSE06": -0.79, "DD-PBE0": -1.18, "HISS": -0.98, "HSE06, relaxed": -0.84}, {"member": "cell 2, site 93 (InGa2)", "r²SCAN": -0.42, "HSE06": -0.74, "DD-PBE0": -1.15, "HISS": -0.99, "HSE06, relaxed": -0.77}, {"member": "cell 3, site 127 (InGa2Zn)", "r²SCAN": -1.05, "HSE06": -1.3, "DD-PBE0": -1.68, "HISS": -1.48, "HSE06, relaxed": -1.35}, {"member": "cell 3, site 137 (InGaZn2)", "r²SCAN": -0.89, "HSE06": -1.47, "DD-PBE0": -1.94, "HISS": -2.01, "HSE06, relaxed": -1.48}, {"member": "cell 4, site 146 (In2Ga2)", "r²SCAN": -1.16, "HSE06": -1.5, "DD-PBE0": -1.9, "HISS": -1.74}, {"member": "cell 4, site 168 (In2Ga)", "r²SCAN": -0.74, "HSE06": -1.0, "DD-PBE0": -1.39, "HISS": -1.19, "HSE06, relaxed": -1.05}, {"member": "cell 5, site 104 (In2Ga2)", "r²SCAN": -0.92, "HSE06": -1.24, "DD-PBE0": -1.66, "HISS": -1.61, "HSE06, relaxed": -1.27}, {"member": "cell 5, site 122 (InGa2)", "note": "Its defect led to a lower form of the cell.", "r²SCAN": -1.13, "HSE06": -1.39, "DD-PBE0": -1.78, "HISS": -1.62, "HSE06, relaxed": -1.43}, {"member": "cell 6, site 103 (InGa2)", "r²SCAN": -0.82, "HSE06": -1.13, "DD-PBE0": -1.55, "HISS": -1.43, "HSE06, relaxed": -1.17}, {"member": "cell 6, site 72 (InGa2)", "r²SCAN": -0.68, "HSE06": -0.92, "DD-PBE0": -1.32, "HISS": -1.18, "HSE06, relaxed": -0.96}, {"member": "cell 7, site 124 (InGa2)", "r²SCAN": -0.65, "HSE06": -1.05, "DD-PBE0": -1.49, "HISS": -1.5, "HSE06, relaxed": -1.12}, {"member": "cell 7, site 93 (In3Ga)", "note": "Its defect led to a lower form of the cell.", "r²SCAN": -1.06, "HSE06": -1.45, "DD-PBE0": -1.88, "HISS": -1.8, "HSE06, relaxed": -1.49}, {"member": "cell 8, site 117 (In2Ga2)", "r²SCAN": -0.91, "HSE06": -1.21, "DD-PBE0": -1.61, "HISS": -1.48, "HSE06, relaxed": -1.25}, {"member": "cell 8, site 137 (In2Ga2)", "r²SCAN": -1.05, "HSE06": -1.32, "DD-PBE0": -1.72, "HISS": -1.53, "HSE06, relaxed": -1.36}], "agreement": {"margin": 0.05, "all methods": {"on_each_member's_sign": {"agree": 16, "disagree": 0}, "on_each_pair's_order": {"agree": 77, "disagree": 14, "too_close_to_tell": 29}}, "HSE06 against r²SCAN": {"on_each_member's_sign": {"agree": 16, "disagree": 0}, "on_each_pair's_order": {"agree": 94, "disagree": 4, "too_close_to_tell": 22}, "mean_difference": -0.327, "mean_absolute_difference_as_percent_of_the_mean_size": 37.8, "mean_absolute_difference_in_changes_between_members_as_percent_of_their_mean_size": 35.5}, "DD-PBE0 against r²SCAN": {"on_each_member's_sign": {"agree": 16, "disagree": 0}, "on_each_pair's_order": {"agree": 91, "disagree": 7, "too_close_to_tell": 22}, "mean_difference": -0.739, "mean_absolute_difference_as_percent_of_the_mean_size": 85.5, "mean_absolute_difference_in_changes_between_members_as_percent_of_their_mean_size": 45.3}, "HISS against r²SCAN": {"on_each_member's_sign": {"agree": 16, "disagree": 0}, "on_each_pair's_order": {"agree": 77, "disagree": 14, "too_close_to_tell": 29}, "mean_difference": -0.622, "mean_absolute_difference_as_percent_of_the_mean_size": 72.0, "mean_absolute_difference_in_changes_between_members_as_percent_of_their_mean_size": 79.8}, "HSE06, relaxed against r²SCAN": {"on_each_member's_sign": {"agree": 15, "disagree": 0}, "on_each_pair's_order": {"agree": 82, "disagree": 4, "too_close_to_tell": 19}, "mean_difference": -0.367, "mean_absolute_difference_as_percent_of_the_mean_size": 43.5, "mean_absolute_difference_in_changes_between_members_as_percent_of_their_mean_size": 37.1}}}, {"quantity": "the level (+1/−1) over the valence edge, in eV", "methods_and_checks": ["Plane-wave PAW DFT in our DFT code, in periodic amorphous cells of about 72 metal atoms that a learned potential quenched and r²SCAN relaxed. r²SCAN found the structures, and the hybrids are single points there. DD-PBE0 has 1/ε∞ of exact exchange, and HISS is a double range-separated hybrid. Each site is an O that was chosen at random, apart from its cell's others. \"HSE06, relaxed\" is no single point, but has each structure converged again in HSE06. At each charge DFT relaxed starting structures about the site. Where a first round of those gave a form of the wanted sort, with an even number of electrons, a learned potential proposed more. The lowest form of that sort was taken, which needn't be the lowest in the cell. Where hops were searched, it then settled, step by step, into any lower minimum that it reaches with its charge kept, either over less than 0.2 eV or, if that minimum is no hop away, by a way no higher than its lowest hop. The film wasn't annealed about it. At −1 it's the ion N³⁻ at the chosen O's site, or within 2.5 Å of it. At 0 that N has one hole, and at +1 it's bonded to a neighbouring O, wherever the two then lie. A lone N with two holes, or one that is bonded to several O, wasn't searched. A single hole counts as trapped if two atoms have at least 0.45 of its spin in r²SCAN, by Hirshfeld's moments. r²SCAN tends to spread a hole, and to distort the film too little about it. It may find none where a hybrid would, and the hybrids' single points may bind one too weakly. That, or a missed form, would make the correlation energy U too low. A formation energy has the Fermi level at the same method's conduction edge, counts N from ½N₂ and O from ½O₂ at rest, and has Kumagai and Oba's correction for a charge's images. A level (q/q′) is the Fermi level at which those charges' lowest forms tie. Unless they say otherwise, levels are counted from the same method's conduction edge in the perfect cell, with its atoms at rest, so a positive one is in the band. The valence edge is that cell's highest filled level, and a level under it means that the holes would rather be in the band. Two charges' forms may lie at different places, and what is calculated from both then includes the energy of that move. A site that has no such form, as one that traps nothing, has no value. At 30 sites of ten such defects in three compositions, r²SCAN's search was repeated with up to twice the starts and other random shakes. Of their 55 forms, 51 kept their energy within 0.05 eV. The other four differed by 0.3 to 0.5 eV (20 to 35% of r²SCAN's mean gap), two each way, so a search can miss a lower form. In cells four times as large, relaxed again in r²SCAN at the lower cutoff and with no new search, 55 formation energies moved by 0.13 eV, and 39 levels by 0.12 (root mean squares; both about 9% of that gap). Those of charged added O, of two holes and of two trapped electrons moved by up to 0.5. At the same structures, 16 r²SCAN levels differed in VASP by 0.04 eV, and 47 formation energies by 0.08 (root mean squares; 3 and 6% of that gap). From each method's conduction edge, 27 two-electron levels of added O, and of N, F or Cl in an O's place, lay on average 0.60 eV higher in r²SCAN than in the RPA with G₀W₀'s edge, and 0.42 higher in HSE06 (20 and 14% of G₀W₀'s gap). DD-PBE0's and HISS's differed from the RPA's by 2 and 4% of it (root mean squares). No energy or level of this defect in an amorphous film was compared with a measurement, so those and their trends with composition are unchecked. In crystals, the enthalpies of making Zn₃N₂, GaN and InN from their metals' oxides and N₂, with O₂ given off, were compared with measured ones, at 298 K and with r²SCAN's harmonic modes. HSE06's were 8% too low (0.39 eV for each N; a root mean square), which misses our bar of 0.2 eV, DD-PBE0's 8%, r²SCAN's 6% and HISS's 3%. HSE06's changes between metals were off by 22% of the measured changes, within our bar of 50%. In crystalline ZnO, the (0/−1) level's depth under the conduction edge was compared with a measured optical threshold. HSE06's was 45% too shallow (0.95 eV), which misses our bar of 0.3 eV, r²SCAN's 72%, DD-PBE0's 30% and HISS's 27%, though a threshold can overstate a level's depth. There HSE06 puts most of the neutral form's hole on N, as is observed. The level's change between oxides is unchecked. HSE06's gap of amorphous InGaZnO₄ is 21% under measured ones, and DD-PBE0's and HISS's are 8 to 9% over."], "members": [{"member": "cell 1, site 162 (InGa2)", "r²SCAN": 0.41, "HSE06": 1.38, "DD-PBE0": 1.97, "HISS": 1.87, "HSE06, relaxed": 1.41}, {"member": "cell 1, site 82 (In2GaZn)", "r²SCAN": 0.74, "HSE06": 1.73, "DD-PBE0": 2.32, "HISS": 2.28, "HSE06, relaxed": 1.75}, {"member": "cell 2, site 158 (In2Ga)", "note": "Its charges' forms lie 2.3 Å apart.", "r²SCAN": 1.11, "HSE06": 1.97, "DD-PBE0": 2.54, "HISS": 2.51, "HSE06, relaxed": 1.95}, {"member": "cell 2, site 93 (InGa2)", "note": "Its charges' forms lie 2.3 Å apart.", "r²SCAN": 1.19, "HSE06": 2.09, "DD-PBE0": 2.69, "HISS": 2.76, "HSE06, relaxed": 2.08}, {"member": "cell 3, site 127 (InGa2Zn)", "r²SCAN": 0.46, "HSE06": 1.4, "DD-PBE0": 1.98, "HISS": 1.89, "HSE06, relaxed": 1.46}, {"member": "cell 3, site 137 (InGaZn2)", "r²SCAN": 0.72, "HSE06": 1.64, "DD-PBE0": 2.19, "HISS": 2.0, "HSE06, relaxed": 1.7}, {"member": "cell 4, site 146 (In2Ga2)", "r²SCAN": 0.73, "HSE06": 1.63, "DD-PBE0": 2.2, "HISS": 2.14}, {"member": "cell 4, site 168 (In2Ga)", "r²SCAN": 0.74, "HSE06": 1.69, "DD-PBE0": 2.27, "HISS": 2.25, "HSE06, relaxed": 1.72}, {"member": "cell 5, site 104 (In2Ga2)", "r²SCAN": 0.5, "HSE06": 1.42, "DD-PBE0": 2.0, "HISS": 1.9, "HSE06, relaxed": 1.47}, {"member": "cell 5, site 122 (InGa2)", "note": "Its defect led to a lower form of the cell.", "r²SCAN": 0.71, "HSE06": 1.58, "DD-PBE0": 2.15, "HISS": 2.08, "HSE06, relaxed": 1.6}, {"member": "cell 6, site 103 (InGa2)", "r²SCAN": 0.92, "HSE06": 1.86, "DD-PBE0": 2.45, "HISS": 2.45, "HSE06, relaxed": 1.89}, {"member": "cell 6, site 72 (InGa2)", "r²SCAN": 0.39, "HSE06": 1.35, "DD-PBE0": 1.93, "HISS": 1.87, "HSE06, relaxed": 1.39}, {"member": "cell 7, site 124 (InGa2)", "r²SCAN": 0.52, "HSE06": 1.33, "DD-PBE0": 1.88, "HISS": 1.77, "HSE06, relaxed": 1.32}, {"member": "cell 7, site 93 (In3Ga)", "note": "Its defect led to a lower form of the cell.", "r²SCAN": 0.95, "HSE06": 1.95, "DD-PBE0": 2.54, "HISS": 2.55, "HSE06, relaxed": 2.0}, {"member": "cell 8, site 117 (In2Ga2)", "r²SCAN": 0.65, "HSE06": 1.52, "DD-PBE0": 2.09, "HISS": 1.98, "HSE06, relaxed": 1.56}, {"member": "cell 8, site 137 (In2Ga2)", "r²SCAN": 0.79, "HSE06": 1.73, "DD-PBE0": 2.33, "HISS": 2.38, "HSE06, relaxed": 1.77}], "agreement": {"margin": 0.05, "all methods": {"on_each_member's_sign": {"agree": 16, "disagree": 0}, "on_each_pair's_order": {"agree": 94, "disagree": 4, "too_close_to_tell": 22}}, "HSE06 against r²SCAN": {"on_each_member's_sign": {"agree": 16, "disagree": 0}, "on_each_pair's_order": {"agree": 97, "disagree": 1, "too_close_to_tell": 22}, "mean_difference": 0.921, "mean_absolute_difference_as_percent_of_the_mean_size": 127.8, "mean_absolute_difference_in_changes_between_members_as_percent_of_their_mean_size": 21.6}, "DD-PBE0 against r²SCAN": {"on_each_member's_sign": {"agree": 16, "disagree": 0}, "on_each_pair's_order": {"agree": 97, "disagree": 2, "too_close_to_tell": 21}, "mean_difference": 1.5, "mean_absolute_difference_as_percent_of_the_mean_size": 208.2, "mean_absolute_difference_in_changes_between_members_as_percent_of_their_mean_size": 26.0}, "HISS against r²SCAN": {"on_each_member's_sign": {"agree": 16, "disagree": 0}, "on_each_pair's_order": {"agree": 95, "disagree": 3, "too_close_to_tell": 22}, "mean_difference": 1.45, "mean_absolute_difference_as_percent_of_the_mean_size": 200.8, "mean_absolute_difference_in_changes_between_members_as_percent_of_their_mean_size": 46.3}, "HSE06, relaxed against r²SCAN": {"on_each_member's_sign": {"agree": 15, "disagree": 0}, "on_each_pair's_order": {"agree": 87, "disagree": 3, "too_close_to_tell": 15}, "mean_difference": 0.951, "mean_absolute_difference_as_percent_of_the_mean_size": 132.1, "mean_absolute_difference_in_changes_between_members_as_percent_of_their_mean_size": 27.2}}}, {"quantity": "the level (+1/0) over the valence edge, in eV", "methods_and_checks": ["Plane-wave PAW DFT in our DFT code, in periodic amorphous cells of about 72 metal atoms that a learned potential quenched and r²SCAN relaxed. r²SCAN found the structures, and the hybrids are single points there. DD-PBE0 has 1/ε∞ of exact exchange, and HISS is a double range-separated hybrid. Each site is an O that was chosen at random, apart from its cell's others. \"HSE06, relaxed\" is no single point, but has each structure converged again in HSE06. At each charge DFT relaxed starting structures about the site. Where a first round of those gave a form of the wanted sort, with an even number of electrons, a learned potential proposed more. The lowest form of that sort was taken, which needn't be the lowest in the cell. Where hops were searched, it then settled, step by step, into any lower minimum that it reaches with its charge kept, either over less than 0.2 eV or, if that minimum is no hop away, by a way no higher than its lowest hop. The film wasn't annealed about it. At −1 it's the ion N³⁻ at the chosen O's site, or within 2.5 Å of it. At 0 that N has one hole, and at +1 it's bonded to a neighbouring O, wherever the two then lie. A lone N with two holes, or one that is bonded to several O, wasn't searched. A single hole counts as trapped if two atoms have at least 0.45 of its spin in r²SCAN, by Hirshfeld's moments. r²SCAN tends to spread a hole, and to distort the film too little about it. It may find none where a hybrid would, and the hybrids' single points may bind one too weakly. That, or a missed form, would make the correlation energy U too low. A formation energy has the Fermi level at the same method's conduction edge, counts N from ½N₂ and O from ½O₂ at rest, and has Kumagai and Oba's correction for a charge's images. A level (q/q′) is the Fermi level at which those charges' lowest forms tie. Unless they say otherwise, levels are counted from the same method's conduction edge in the perfect cell, with its atoms at rest, so a positive one is in the band. The valence edge is that cell's highest filled level, and a level under it means that the holes would rather be in the band. Two charges' forms may lie at different places, and what is calculated from both then includes the energy of that move. A site that has no such form, as one that traps nothing, has no value. At 30 sites of ten such defects in three compositions, r²SCAN's search was repeated with up to twice the starts and other random shakes. Of their 55 forms, 51 kept their energy within 0.05 eV. The other four differed by 0.3 to 0.5 eV (20 to 35% of r²SCAN's mean gap), two each way, so a search can miss a lower form. In cells four times as large, relaxed again in r²SCAN at the lower cutoff and with no new search, 55 formation energies moved by 0.13 eV, and 39 levels by 0.12 (root mean squares; both about 9% of that gap). Those of charged added O, of two holes and of two trapped electrons moved by up to 0.5. At the same structures, 16 r²SCAN levels differed in VASP by 0.04 eV, and 47 formation energies by 0.08 (root mean squares; 3 and 6% of that gap). From each method's conduction edge, 27 two-electron levels of added O, and of N, F or Cl in an O's place, lay on average 0.60 eV higher in r²SCAN than in the RPA with G₀W₀'s edge, and 0.42 higher in HSE06 (20 and 14% of G₀W₀'s gap). DD-PBE0's and HISS's differed from the RPA's by 2 and 4% of it (root mean squares). No energy or level of this defect in an amorphous film was compared with a measurement, so those and their trends with composition are unchecked. In crystals, the enthalpies of making Zn₃N₂, GaN and InN from their metals' oxides and N₂, with O₂ given off, were compared with measured ones, at 298 K and with r²SCAN's harmonic modes. HSE06's were 8% too low (0.39 eV for each N; a root mean square), which misses our bar of 0.2 eV, DD-PBE0's 8%, r²SCAN's 6% and HISS's 3%. HSE06's changes between metals were off by 22% of the measured changes, within our bar of 50%. In crystalline ZnO, the (0/−1) level's depth under the conduction edge was compared with a measured optical threshold. HSE06's was 45% too shallow (0.95 eV), which misses our bar of 0.3 eV, r²SCAN's 72%, DD-PBE0's 30% and HISS's 27%, though a threshold can overstate a level's depth. There HSE06 puts most of the neutral form's hole on N, as is observed. The level's change between oxides is unchecked. HSE06's gap of amorphous InGaZnO₄ is 21% under measured ones, and DD-PBE0's and HISS's are 8 to 9% over."], "members": [{"member": "cell 1, site 162 (InGa2)", "r²SCAN": 0.37, "HSE06": 1.48, "DD-PBE0": 2.03, "HISS": 1.82, "HSE06, relaxed": 1.52}, {"member": "cell 1, site 82 (In2GaZn)", "r²SCAN": 1.05, "HSE06": 2.26, "DD-PBE0": 2.86, "HISS": 2.83, "HSE06, relaxed": 2.29}, {"member": "cell 2, site 158 (In2Ga)", "r²SCAN": 1.14, "HSE06": 2.06, "DD-PBE0": 2.58, "HISS": 2.36, "HSE06, relaxed": 2.06}, {"member": "cell 2, site 93 (InGa2)", "note": "Its charges' forms lie 2.1 Å apart.", "r²SCAN": 1.2, "HSE06": 2.26, "DD-PBE0": 2.85, "HISS": 2.88, "HSE06, relaxed": 2.25}, {"member": "cell 3, site 127 (InGa2Zn)", "r²SCAN": 0.39, "HSE06": 1.38, "DD-PBE0": 1.89, "HISS": 1.61, "HSE06, relaxed": 1.43}, {"member": "cell 3, site 137 (InGaZn2)", "r²SCAN": 0.73, "HSE06": 2.01, "DD-PBE0": 2.58, "HISS": 2.35, "HSE06, relaxed": 2.04}, {"member": "cell 4, site 146 (In2Ga2)", "r²SCAN": 0.91, "HSE06": 1.94, "DD-PBE0": 2.47, "HISS": 2.23, "HSE06, relaxed": 1.95}, {"member": "cell 4, site 168 (In2Ga)", "r²SCAN": 0.52, "HSE06": 1.54, "DD-PBE0": 2.08, "HISS": 1.91, "HSE06, relaxed": 1.59}, {"member": "cell 5, site 104 (In2Ga2)", "r²SCAN": 0.36, "HSE06": 1.42, "DD-PBE0": 1.97, "HISS": 1.79, "HSE06, relaxed": 1.46}, {"member": "cell 5, site 122 (InGa2)", "note": "Its defect led to a lower form of the cell.", "r²SCAN": 1.06, "HSE06": 1.96, "DD-PBE0": 2.48, "HISS": 2.21, "HSE06, relaxed": 1.99}, {"member": "cell 6, site 103 (InGa2)", "r²SCAN": 1.03, "HSE06": 2.12, "DD-PBE0": 2.7, "HISS": 2.62, "HSE06, relaxed": 2.16}, {"member": "cell 6, site 72 (InGa2)", "r²SCAN": -0.15, "HSE06": 0.89, "DD-PBE0": 1.43, "HISS": 1.21, "HSE06, relaxed": 0.94}, {"member": "cell 7, site 124 (InGa2)", "r²SCAN": 0.08, "HSE06": 1.02, "DD-PBE0": 1.56, "HISS": 1.4, "HSE06, relaxed": 1.02}, {"member": "cell 7, site 93 (In3Ga)", "note": "Its defect led to a lower form of the cell.", "r²SCAN": 1.6, "HSE06": 2.89, "DD-PBE0": 3.49, "HISS": 3.48, "HSE06, relaxed": 2.93}, {"member": "cell 8, site 117 (In2Ga2)", "r²SCAN": 0.8, "HSE06": 1.74, "DD-PBE0": 2.28, "HISS": 1.97, "HSE06, relaxed": 1.79}, {"member": "cell 8, site 137 (In2Ga2)", "r²SCAN": 1.23, "HSE06": 2.27, "DD-PBE0": 2.85, "HISS": 2.81, "HSE06, relaxed": 2.31}], "agreement": {"margin": 0.05, "all methods": {"on_each_member's_sign": {"agree": 15, "disagree": 1}, "on_each_pair's_order": {"agree": 103, "disagree": 6, "too_close_to_tell": 11}}, "HSE06 against r²SCAN": {"on_each_member's_sign": {"agree": 15, "disagree": 1}, "on_each_pair's_order": {"agree": 104, "disagree": 4, "too_close_to_tell": 12}, "mean_difference": 1.06, "mean_absolute_difference_as_percent_of_the_mean_size": 134.1, "mean_absolute_difference_in_changes_between_members_as_percent_of_their_mean_size": 24.4}, "DD-PBE0 against r²SCAN": {"on_each_member's_sign": {"agree": 15, "disagree": 1}, "on_each_pair's_order": {"agree": 103, "disagree": 5, "too_close_to_tell": 12}, "mean_difference": 1.61, "mean_absolute_difference_as_percent_of_the_mean_size": 204.3, "mean_absolute_difference_in_changes_between_members_as_percent_of_their_mean_size": 29.7}, "HISS against r²SCAN": {"on_each_member's_sign": {"agree": 15, "disagree": 1}, "on_each_pair's_order": {"agree": 104, "disagree": 5, "too_close_to_tell": 11}, "mean_difference": 1.45, "mean_absolute_difference_as_percent_of_the_mean_size": 183.5, "mean_absolute_difference_in_changes_between_members_as_percent_of_their_mean_size": 47.2}, "HSE06, relaxed against r²SCAN": {"on_each_member's_sign": {"agree": 15, "disagree": 1}, "on_each_pair's_order": {"agree": 104, "disagree": 4, "too_close_to_tell": 12}, "mean_difference": 1.09, "mean_absolute_difference_as_percent_of_the_mean_size": 138.0, "mean_absolute_difference_in_changes_between_members_as_percent_of_their_mean_size": 25.7}}}, {"quantity": "the level (0/−1) over the valence edge, in eV", "methods_and_checks": ["Plane-wave PAW DFT in our DFT code, in periodic amorphous cells of about 72 metal atoms that a learned potential quenched and r²SCAN relaxed. r²SCAN found the structures, and the hybrids are single points there. DD-PBE0 has 1/ε∞ of exact exchange, and HISS is a double range-separated hybrid. Each site is an O that was chosen at random, apart from its cell's others. \"HSE06, relaxed\" is no single point, but has each structure converged again in HSE06. At each charge DFT relaxed starting structures about the site. Where a first round of those gave a form of the wanted sort, with an even number of electrons, a learned potential proposed more. The lowest form of that sort was taken, which needn't be the lowest in the cell. Where hops were searched, it then settled, step by step, into any lower minimum that it reaches with its charge kept, either over less than 0.2 eV or, if that minimum is no hop away, by a way no higher than its lowest hop. The film wasn't annealed about it. At −1 it's the ion N³⁻ at the chosen O's site, or within 2.5 Å of it. At 0 that N has one hole, and at +1 it's bonded to a neighbouring O, wherever the two then lie. A lone N with two holes, or one that is bonded to several O, wasn't searched. A single hole counts as trapped if two atoms have at least 0.45 of its spin in r²SCAN, by Hirshfeld's moments. r²SCAN tends to spread a hole, and to distort the film too little about it. It may find none where a hybrid would, and the hybrids' single points may bind one too weakly. That, or a missed form, would make the correlation energy U too low. A formation energy has the Fermi level at the same method's conduction edge, counts N from ½N₂ and O from ½O₂ at rest, and has Kumagai and Oba's correction for a charge's images. A level (q/q′) is the Fermi level at which those charges' lowest forms tie. Unless they say otherwise, levels are counted from the same method's conduction edge in the perfect cell, with its atoms at rest, so a positive one is in the band. The valence edge is that cell's highest filled level, and a level under it means that the holes would rather be in the band. Two charges' forms may lie at different places, and what is calculated from both then includes the energy of that move. A site that has no such form, as one that traps nothing, has no value. At 30 sites of ten such defects in three compositions, r²SCAN's search was repeated with up to twice the starts and other random shakes. Of their 55 forms, 51 kept their energy within 0.05 eV. The other four differed by 0.3 to 0.5 eV (20 to 35% of r²SCAN's mean gap), two each way, so a search can miss a lower form. In cells four times as large, relaxed again in r²SCAN at the lower cutoff and with no new search, 55 formation energies moved by 0.13 eV, and 39 levels by 0.12 (root mean squares; both about 9% of that gap). Those of charged added O, of two holes and of two trapped electrons moved by up to 0.5. At the same structures, 16 r²SCAN levels differed in VASP by 0.04 eV, and 47 formation energies by 0.08 (root mean squares; 3 and 6% of that gap). From each method's conduction edge, 27 two-electron levels of added O, and of N, F or Cl in an O's place, lay on average 0.60 eV higher in r²SCAN than in the RPA with G₀W₀'s edge, and 0.42 higher in HSE06 (20 and 14% of G₀W₀'s gap). DD-PBE0's and HISS's differed from the RPA's by 2 and 4% of it (root mean squares). No energy or level of this defect in an amorphous film was compared with a measurement, so those and their trends with composition are unchecked. In crystals, the enthalpies of making Zn₃N₂, GaN and InN from their metals' oxides and N₂, with O₂ given off, were compared with measured ones, at 298 K and with r²SCAN's harmonic modes. HSE06's were 8% too low (0.39 eV for each N; a root mean square), which misses our bar of 0.2 eV, DD-PBE0's 8%, r²SCAN's 6% and HISS's 3%. HSE06's changes between metals were off by 22% of the measured changes, within our bar of 50%. In crystalline ZnO, the (0/−1) level's depth under the conduction edge was compared with a measured optical threshold. HSE06's was 45% too shallow (0.95 eV), which misses our bar of 0.3 eV, r²SCAN's 72%, DD-PBE0's 30% and HISS's 27%, though a threshold can overstate a level's depth. There HSE06 puts most of the neutral form's hole on N, as is observed. The level's change between oxides is unchecked. HSE06's gap of amorphous InGaZnO₄ is 21% under measured ones, and DD-PBE0's and HISS's are 8 to 9% over."], "members": [{"member": "cell 1, site 162 (InGa2)", "r²SCAN": 0.46, "HSE06": 1.29, "DD-PBE0": 1.9, "HISS": 1.92, "HSE06, relaxed": 1.3}, {"member": "cell 1, site 82 (In2GaZn)", "r²SCAN": 0.43, "HSE06": 1.21, "DD-PBE0": 1.79, "HISS": 1.73, "HSE06, relaxed": 1.21}, {"member": "cell 2, site 158 (In2Ga)", "r²SCAN": 1.07, "HSE06": 1.88, "DD-PBE0": 2.5, "HISS": 2.66, "HSE06, relaxed": 1.84}, {"member": "cell 2, site 93 (InGa2)", "r²SCAN": 1.17, "HSE06": 1.92, "DD-PBE0": 2.54, "HISS": 2.64, "HSE06, relaxed": 1.91}, {"member": "cell 3, site 127 (InGa2Zn)", "r²SCAN": 0.54, "HSE06": 1.43, "DD-PBE0": 2.07, "HISS": 2.18, "HSE06, relaxed": 1.49}, {"member": "cell 3, site 137 (InGaZn2)", "r²SCAN": 0.71, "HSE06": 1.27, "DD-PBE0": 1.8, "HISS": 1.65, "HSE06, relaxed": 1.36}, {"member": "cell 4, site 146 (In2Ga2)", "r²SCAN": 0.54, "HSE06": 1.33, "DD-PBE0": 1.94, "HISS": 2.04}, {"member": "cell 4, site 168 (In2Ga)", "r²SCAN": 0.97, "HSE06": 1.83, "DD-PBE0": 2.45, "HISS": 2.59, "HSE06, relaxed": 1.85}, {"member": "cell 5, site 104 (In2Ga2)", "r²SCAN": 0.64, "HSE06": 1.43, "DD-PBE0": 2.02, "HISS": 2.01, "HSE06, relaxed": 1.47}, {"member": "cell 5, site 122 (InGa2)", "note": "Its defect led to a lower form of the cell.", "r²SCAN": 0.36, "HSE06": 1.2, "DD-PBE0": 1.83, "HISS": 1.95, "HSE06, relaxed": 1.21}, {"member": "cell 6, site 103 (InGa2)", "r²SCAN": 0.8, "HSE06": 1.59, "DD-PBE0": 2.2, "HISS": 2.28, "HSE06, relaxed": 1.62}, {"member": "cell 6, site 72 (InGa2)", "r²SCAN": 0.93, "HSE06": 1.81, "DD-PBE0": 2.43, "HISS": 2.53, "HSE06, relaxed": 1.83}, {"member": "cell 7, site 124 (InGa2)", "r²SCAN": 0.96, "HSE06": 1.64, "DD-PBE0": 2.21, "HISS": 2.15, "HSE06, relaxed": 1.63}, {"member": "cell 7, site 93 (In3Ga)", "note": "Its defect led to a lower form of the cell.", "r²SCAN": 0.29, "HSE06": 1.01, "DD-PBE0": 1.59, "HISS": 1.61, "HSE06, relaxed": 1.06}, {"member": "cell 8, site 117 (In2Ga2)", "r²SCAN": 0.49, "HSE06": 1.29, "DD-PBE0": 1.9, "HISS": 1.99, "HSE06, relaxed": 1.34}, {"member": "cell 8, site 137 (In2Ga2)", "r²SCAN": 0.34, "HSE06": 1.19, "DD-PBE0": 1.8, "HISS": 1.94, "HSE06, relaxed": 1.23}], "agreement": {"margin": 0.05, "all methods": {"on_each_member's_sign": {"agree": 16, "disagree": 0}, "on_each_pair's_order": {"agree": 85, "disagree": 12, "too_close_to_tell": 23}}, "HSE06 against r²SCAN": {"on_each_member's_sign": {"agree": 16, "disagree": 0}, "on_each_pair's_order": {"agree": 98, "disagree": 3, "too_close_to_tell": 19}, "mean_difference": 0.789, "mean_absolute_difference_as_percent_of_the_mean_size": 117.9, "mean_absolute_difference_in_changes_between_members_as_percent_of_their_mean_size": 27.0}, "DD-PBE0 against r²SCAN": {"on_each_member's_sign": {"agree": 16, "disagree": 0}, "on_each_pair's_order": {"agree": 95, "disagree": 5, "too_close_to_tell": 20}, "mean_difference": 1.39, "mean_absolute_difference_as_percent_of_the_mean_size": 208.1, "mean_absolute_difference_in_changes_between_members_as_percent_of_their_mean_size": 35.0}, "HISS against r²SCAN": {"on_each_member's_sign": {"agree": 16, "disagree": 0}, "on_each_pair's_order": {"agree": 88, "disagree": 12, "too_close_to_tell": 20}, "mean_difference": 1.45, "mean_absolute_difference_as_percent_of_the_mean_size": 216.5, "mean_absolute_difference_in_changes_between_members_as_percent_of_their_mean_size": 61.1}, "HSE06, relaxed against r²SCAN": {"on_each_member's_sign": {"agree": 15, "disagree": 0}, "on_each_pair's_order": {"agree": 88, "disagree": 2, "too_close_to_tell": 15}, "mean_difference": 0.813, "mean_absolute_difference_as_percent_of_the_mean_size": 120.0, "mean_absolute_difference_in_changes_between_members_as_percent_of_their_mean_size": 28.3}}}, {"quantity": "the correlation energy U, which is the second electron's level less the first's, in eV", "methods_and_checks": ["Plane-wave PAW DFT in our DFT code, in periodic amorphous cells of about 72 metal atoms that a learned potential quenched and r²SCAN relaxed. r²SCAN found the structures, and the hybrids are single points there. DD-PBE0 has 1/ε∞ of exact exchange, and HISS is a double range-separated hybrid. Each site is an O that was chosen at random, apart from its cell's others. \"HSE06, relaxed\" is no single point, but has each structure converged again in HSE06. At each charge DFT relaxed starting structures about the site. Where a first round of those gave a form of the wanted sort, with an even number of electrons, a learned potential proposed more. The lowest form of that sort was taken, which needn't be the lowest in the cell. Where hops were searched, it then settled, step by step, into any lower minimum that it reaches with its charge kept, either over less than 0.2 eV or, if that minimum is no hop away, by a way no higher than its lowest hop. The film wasn't annealed about it. At −1 it's the ion N³⁻ at the chosen O's site, or within 2.5 Å of it. At 0 that N has one hole, and at +1 it's bonded to a neighbouring O, wherever the two then lie. A lone N with two holes, or one that is bonded to several O, wasn't searched. A single hole counts as trapped if two atoms have at least 0.45 of its spin in r²SCAN, by Hirshfeld's moments. r²SCAN tends to spread a hole, and to distort the film too little about it. It may find none where a hybrid would, and the hybrids' single points may bind one too weakly. That, or a missed form, would make the correlation energy U too low. A formation energy has the Fermi level at the same method's conduction edge, counts N from ½N₂ and O from ½O₂ at rest, and has Kumagai and Oba's correction for a charge's images. A level (q/q′) is the Fermi level at which those charges' lowest forms tie. Unless they say otherwise, levels are counted from the same method's conduction edge in the perfect cell, with its atoms at rest, so a positive one is in the band. The valence edge is that cell's highest filled level, and a level under it means that the holes would rather be in the band. Two charges' forms may lie at different places, and what is calculated from both then includes the energy of that move. A site that has no such form, as one that traps nothing, has no value. At 30 sites of ten such defects in three compositions, r²SCAN's search was repeated with up to twice the starts and other random shakes. Of their 55 forms, 51 kept their energy within 0.05 eV. The other four differed by 0.3 to 0.5 eV (20 to 35% of r²SCAN's mean gap), two each way, so a search can miss a lower form. In cells four times as large, relaxed again in r²SCAN at the lower cutoff and with no new search, 55 formation energies moved by 0.13 eV, and 39 levels by 0.12 (root mean squares; both about 9% of that gap). Those of charged added O, of two holes and of two trapped electrons moved by up to 0.5. At the same structures, 16 r²SCAN levels differed in VASP by 0.04 eV, and 47 formation energies by 0.08 (root mean squares; 3 and 6% of that gap). From each method's conduction edge, 27 two-electron levels of added O, and of N, F or Cl in an O's place, lay on average 0.60 eV higher in r²SCAN than in the RPA with G₀W₀'s edge, and 0.42 higher in HSE06 (20 and 14% of G₀W₀'s gap). DD-PBE0's and HISS's differed from the RPA's by 2 and 4% of it (root mean squares). No energy or level of this defect in an amorphous film was compared with a measurement, so those and their trends with composition are unchecked. In crystals, the enthalpies of making Zn₃N₂, GaN and InN from their metals' oxides and N₂, with O₂ given off, were compared with measured ones, at 298 K and with r²SCAN's harmonic modes. HSE06's were 8% too low (0.39 eV for each N; a root mean square), which misses our bar of 0.2 eV, DD-PBE0's 8%, r²SCAN's 6% and HISS's 3%. HSE06's changes between metals were off by 22% of the measured changes, within our bar of 50%. In crystalline ZnO, the (0/−1) level's depth under the conduction edge was compared with a measured optical threshold. HSE06's was 45% too shallow (0.95 eV), which misses our bar of 0.3 eV, r²SCAN's 72%, DD-PBE0's 30% and HISS's 27%, though a threshold can overstate a level's depth. There HSE06 puts most of the neutral form's hole on N, as is observed. The level's change between oxides is unchecked. HSE06's gap of amorphous InGaZnO₄ is 21% under measured ones, and DD-PBE0's and HISS's are 8 to 9% over."], "members": [{"member": "cell 1, site 162 (InGa2)", "r²SCAN": 0.09, "HSE06": -0.19, "DD-PBE0": -0.13, "HISS": 0.1, "HSE06, relaxed": -0.21}, {"member": "cell 1, site 82 (In2GaZn)", "r²SCAN": -0.62, "HSE06": -1.05, "DD-PBE0": -1.07, "HISS": -1.1, "HSE06, relaxed": -1.08}, {"member": "cell 2, site 158 (In2Ga)", "note": "Its charges' forms lie up to 2.3 Å apart.", "r²SCAN": -0.07, "HSE06": -0.19, "DD-PBE0": -0.08, "HISS": 0.3, "HSE06, relaxed": -0.22}, {"member": "cell 2, site 93 (InGa2)", "note": "Its charges' forms lie up to 2.3 Å apart.", "r²SCAN": -0.03, "HSE06": -0.33, "DD-PBE0": -0.31, "HISS": -0.24, "HSE06, relaxed": -0.33}, {"member": "cell 3, site 127 (InGa2Zn)", "r²SCAN": 0.16, "HSE06": 0.06, "DD-PBE0": 0.17, "HISS": 0.57, "HSE06, relaxed": 0.06}, {"member": "cell 3, site 137 (InGaZn2)", "r²SCAN": -0.03, "HSE06": -0.74, "DD-PBE0": -0.77, "HISS": -0.7, "HSE06, relaxed": -0.68}, {"member": "cell 4, site 146 (In2Ga2)", "r²SCAN": -0.37, "HSE06": -0.61, "DD-PBE0": -0.53, "HISS": -0.19}, {"member": "cell 4, site 168 (In2Ga)", "r²SCAN": 0.45, "HSE06": 0.29, "DD-PBE0": 0.37, "HISS": 0.68, "HSE06, relaxed": 0.26}, {"member": "cell 5, site 104 (In2Ga2)", "r²SCAN": 0.28, "HSE06": 0.01, "DD-PBE0": 0.06, "HISS": 0.22, "HSE06, relaxed": 0.01}, {"member": "cell 5, site 122 (InGa2)", "note": "Its defect led to a lower form of the cell.", "r²SCAN": -0.7, "HSE06": -0.76, "DD-PBE0": -0.65, "HISS": -0.26, "HSE06, relaxed": -0.78}, {"member": "cell 6, site 103 (InGa2)", "r²SCAN": -0.23, "HSE06": -0.53, "DD-PBE0": -0.49, "HISS": -0.34, "HSE06, relaxed": -0.54}, {"member": "cell 6, site 72 (InGa2)", "r²SCAN": 1.08, "HSE06": 0.92, "DD-PBE0": 1.0, "HISS": 1.32, "HSE06, relaxed": 0.89}, {"member": "cell 7, site 124 (InGa2)", "r²SCAN": 0.87, "HSE06": 0.62, "DD-PBE0": 0.65, "HISS": 0.76, "HSE06, relaxed": 0.61}, {"member": "cell 7, site 93 (In3Ga)", "note": "Its defect led to a lower form of the cell.", "r²SCAN": -1.31, "HSE06": -1.88, "DD-PBE0": -1.89, "HISS": -1.87, "HSE06, relaxed": -1.87}, {"member": "cell 8, site 117 (In2Ga2)", "r²SCAN": -0.31, "HSE06": -0.45, "DD-PBE0": -0.38, "HISS": 0.02, "HSE06, relaxed": -0.45}, {"member": "cell 8, site 137 (In2Ga2)", "r²SCAN": -0.89, "HSE06": -1.09, "DD-PBE0": -1.05, "HISS": -0.87, "HSE06, relaxed": -1.08}], "agreement": {"margin": 0.05, "all methods": {"on_each_member's_sign": {"agree": 10, "disagree": 2, "too_close_to_tell": 4}, "on_each_pair's_order": {"agree": 102, "disagree": 13, "too_close_to_tell": 5}}, "HSE06 against r²SCAN": {"on_each_member's_sign": {"agree": 12, "disagree": 1, "too_close_to_tell": 3}, "on_each_pair's_order": {"agree": 108, "disagree": 5, "too_close_to_tell": 7}, "mean_difference": -0.268, "mean_absolute_difference_as_percent_of_the_mean_size": 57.3, "mean_absolute_difference_in_changes_between_members_as_percent_of_their_mean_size": 26.2}, "DD-PBE0 against r²SCAN": {"on_each_member's_sign": {"agree": 13, "disagree": 1, "too_close_to_tell": 2}, "on_each_pair's_order": {"agree": 107, "disagree": 7, "too_close_to_tell": 6}, "mean_difference": -0.217, "mean_absolute_difference_as_percent_of_the_mean_size": 47.9, "mean_absolute_difference_in_changes_between_members_as_percent_of_their_mean_size": 33.1}, "HISS against r²SCAN": {"on_each_member's_sign": {"agree": 12, "disagree": 1, "too_close_to_tell": 3}, "on_each_pair's_order": {"agree": 102, "disagree": 13, "too_close_to_tell": 5}, "mean_difference": 0.00187, "mean_absolute_difference_as_percent_of_the_mean_size": 59.1, "mean_absolute_difference_in_changes_between_members_as_percent_of_their_mean_size": 56.3}, "HSE06, relaxed against r²SCAN": {"on_each_member's_sign": {"agree": 11, "disagree": 1, "too_close_to_tell": 3}, "on_each_pair's_order": {"agree": 95, "disagree": 4, "too_close_to_tell": 6}, "mean_difference": -0.277, "mean_absolute_difference_as_percent_of_the_mean_size": 58.3, "mean_absolute_difference_in_changes_between_members_as_percent_of_their_mean_size": 24.8}}}, {"quantity": "the formation energy at charge +1, in eV", "methods_and_checks": ["Plane-wave PAW DFT in our DFT code, in periodic amorphous cells of about 72 metal atoms that a learned potential quenched and r²SCAN relaxed. r²SCAN found the structures, and the hybrids are single points there. DD-PBE0 has 1/ε∞ of exact exchange, and HISS is a double range-separated hybrid. Each site is an O that was chosen at random, apart from its cell's others. \"HSE06, relaxed\" is no single point, but has each structure converged again in HSE06. At each charge DFT relaxed starting structures about the site. Where a first round of those gave a form of the wanted sort, with an even number of electrons, a learned potential proposed more. The lowest form of that sort was taken, which needn't be the lowest in the cell. Where hops were searched, it then settled, step by step, into any lower minimum that it reaches with its charge kept, either over less than 0.2 eV or, if that minimum is no hop away, by a way no higher than its lowest hop. The film wasn't annealed about it. At −1 it's the ion N³⁻ at the chosen O's site, or within 2.5 Å of it. At 0 that N has one hole, and at +1 it's bonded to a neighbouring O, wherever the two then lie. A lone N with two holes, or one that is bonded to several O, wasn't searched. A single hole counts as trapped if two atoms have at least 0.45 of its spin in r²SCAN, by Hirshfeld's moments. r²SCAN tends to spread a hole, and to distort the film too little about it. It may find none where a hybrid would, and the hybrids' single points may bind one too weakly. That, or a missed form, would make the correlation energy U too low. A formation energy has the Fermi level at the same method's conduction edge, counts N from ½N₂ and O from ½O₂ at rest, and has Kumagai and Oba's correction for a charge's images. A level (q/q′) is the Fermi level at which those charges' lowest forms tie. Unless they say otherwise, levels are counted from the same method's conduction edge in the perfect cell, with its atoms at rest, so a positive one is in the band. The valence edge is that cell's highest filled level, and a level under it means that the holes would rather be in the band. Two charges' forms may lie at different places, and what is calculated from both then includes the energy of that move. A site that has no such form, as one that traps nothing, has no value. At 30 sites of ten such defects in three compositions, r²SCAN's search was repeated with up to twice the starts and other random shakes. Of their 55 forms, 51 kept their energy within 0.05 eV. The other four differed by 0.3 to 0.5 eV (20 to 35% of r²SCAN's mean gap), two each way, so a search can miss a lower form. In cells four times as large, relaxed again in r²SCAN at the lower cutoff and with no new search, 55 formation energies moved by 0.13 eV, and 39 levels by 0.12 (root mean squares; both about 9% of that gap). Those of charged added O, of two holes and of two trapped electrons moved by up to 0.5. At the same structures, 16 r²SCAN levels differed in VASP by 0.04 eV, and 47 formation energies by 0.08 (root mean squares; 3 and 6% of that gap). From each method's conduction edge, 27 two-electron levels of added O, and of N, F or Cl in an O's place, lay on average 0.60 eV higher in r²SCAN than in the RPA with G₀W₀'s edge, and 0.42 higher in HSE06 (20 and 14% of G₀W₀'s gap). DD-PBE0's and HISS's differed from the RPA's by 2 and 4% of it (root mean squares). No energy or level of this defect in an amorphous film was compared with a measurement, so those and their trends with composition are unchecked. In crystals, the enthalpies of making Zn₃N₂, GaN and InN from their metals' oxides and N₂, with O₂ given off, were compared with measured ones, at 298 K and with r²SCAN's harmonic modes. HSE06's were 8% too low (0.39 eV for each N; a root mean square), which misses our bar of 0.2 eV, DD-PBE0's 8%, r²SCAN's 6% and HISS's 3%. HSE06's changes between metals were off by 22% of the measured changes, within our bar of 50%. In crystalline ZnO, the (0/−1) level's depth under the conduction edge was compared with a measured optical threshold. HSE06's was 45% too shallow (0.95 eV), which misses our bar of 0.3 eV, r²SCAN's 72%, DD-PBE0's 30% and HISS's 27%, though a threshold can overstate a level's depth. There HSE06 puts most of the neutral form's hole on N, as is observed. The level's change between oxides is unchecked. HSE06's gap of amorphous InGaZnO₄ is 21% under measured ones, and DD-PBE0's and HISS's are 8 to 9% over."], "members": [{"member": "cell 1, site 162 (InGa2)", "r²SCAN": 5.8, "HSE06": 5.95, "DD-PBE0": 6.43, "HISS": 6.64, "HSE06, relaxed": 5.95}, {"member": "cell 1, site 82 (In2GaZn)", "r²SCAN": 5.15, "HSE06": 5.29, "DD-PBE0": 5.76, "HISS": 5.93, "HSE06, relaxed": 5.3}, {"member": "cell 2, site 158 (In2Ga)", "r²SCAN": 5.04, "HSE06": 5.22, "DD-PBE0": 5.72, "HISS": 5.95, "HSE06, relaxed": 5.25}, {"member": "cell 2, site 93 (InGa2)", "r²SCAN": 4.92, "HSE06": 4.99, "DD-PBE0": 5.42, "HISS": 5.41, "HSE06, relaxed": 5.02}, {"member": "cell 3, site 127 (InGa2Zn)", "r²SCAN": 6.03, "HSE06": 6.2, "DD-PBE0": 6.68, "HISS": 6.87, "HSE06, relaxed": 6.25}, {"member": "cell 3, site 137 (InGaZn2)", "r²SCAN": 5.36, "HSE06": 5.5, "DD-PBE0": 6.0, "HISS": 6.27, "HSE06, relaxed": 5.57}, {"member": "cell 4, site 146 (In2Ga2)", "r²SCAN": 5.49, "HSE06": 5.73, "DD-PBE0": 6.25, "HISS": 6.56, "HSE06, relaxed": 5.77}, {"member": "cell 4, site 168 (In2Ga)", "r²SCAN": 5.59, "HSE06": 5.78, "DD-PBE0": 6.26, "HISS": 6.48, "HSE06, relaxed": 5.8}, {"member": "cell 5, site 104 (In2Ga2)", "r²SCAN": 5.94, "HSE06": 6.02, "DD-PBE0": 6.49, "HISS": 6.66, "HSE06, relaxed": 6.04}, {"member": "cell 5, site 122 (InGa2)", "note": "Its defect led to a lower form of the cell.", "r²SCAN": 5.08, "HSE06": 5.35, "DD-PBE0": 5.84, "HISS": 6.12, "HSE06, relaxed": 5.36}, {"member": "cell 6, site 103 (InGa2)", "r²SCAN": 5.04, "HSE06": 5.11, "DD-PBE0": 5.57, "HISS": 5.7, "HSE06, relaxed": 5.13}, {"member": "cell 6, site 72 (InGa2)", "r²SCAN": 6.34, "HSE06": 6.47, "DD-PBE0": 6.96, "HISS": 7.17, "HSE06, relaxed": 6.48}, {"member": "cell 7, site 124 (InGa2)", "r²SCAN": 6.08, "HSE06": 6.26, "DD-PBE0": 6.73, "HISS": 6.89, "HSE06, relaxed": 6.33}, {"member": "cell 7, site 93 (In3Ga)", "note": "Its defect led to a lower form of the cell.", "r²SCAN": 4.61, "HSE06": 4.6, "DD-PBE0": 5.05, "HISS": 5.14, "HSE06, relaxed": 4.65}, {"member": "cell 8, site 117 (In2Ga2)", "r²SCAN": 5.4, "HSE06": 5.55, "DD-PBE0": 6.02, "HISS": 6.28, "HSE06, relaxed": 5.6}, {"member": "cell 8, site 137 (In2Ga2)", "r²SCAN": 4.93, "HSE06": 5.02, "DD-PBE0": 5.46, "HISS": 5.49, "HSE06, relaxed": 5.08}], "agreement": {"margin": 0.05, "all methods": {"on_each_member's_sign": {"agree": 16, "disagree": 0}, "on_each_pair's_order": {"agree": 109, "disagree": 2, "too_close_to_tell": 9}}, "HSE06 against r²SCAN": {"on_each_member's_sign": {"agree": 16, "disagree": 0}, "on_each_pair's_order": {"agree": 112, "disagree": 1, "too_close_to_tell": 7}, "mean_difference": 0.14, "mean_absolute_difference_as_percent_of_the_mean_size": 2.6, "mean_absolute_difference_in_changes_between_members_as_percent_of_their_mean_size": 13.5}, "DD-PBE0 against r²SCAN": {"on_each_member's_sign": {"agree": 16, "disagree": 0}, "on_each_pair's_order": {"agree": 111, "disagree": 1, "too_close_to_tell": 8}, "mean_difference": 0.615, "mean_absolute_difference_as_percent_of_the_mean_size": 11.3, "mean_absolute_difference_in_changes_between_members_as_percent_of_their_mean_size": 17.2}, "HISS against r²SCAN": {"on_each_member's_sign": {"agree": 16, "disagree": 0}, "on_each_pair's_order": {"agree": 110, "disagree": 2, "too_close_to_tell": 8}, "mean_difference": 0.797, "mean_absolute_difference_as_percent_of_the_mean_size": 14.7, "mean_absolute_difference_in_changes_between_members_as_percent_of_their_mean_size": 33.1}, "HSE06, relaxed against r²SCAN": {"on_each_member's_sign": {"agree": 16, "disagree": 0}, "on_each_pair's_order": {"agree": 110, "disagree": 1, "too_close_to_tell": 9}, "mean_difference": 0.174, "mean_absolute_difference_as_percent_of_the_mean_size": 3.2, "mean_absolute_difference_in_changes_between_members_as_percent_of_their_mean_size": 14.0}}}, {"quantity": "the formation energy at charge 0, in eV", "methods_and_checks": ["Plane-wave PAW DFT in our DFT code, in periodic amorphous cells of about 72 metal atoms that a learned potential quenched and r²SCAN relaxed. r²SCAN found the structures, and the hybrids are single points there. DD-PBE0 has 1/ε∞ of exact exchange, and HISS is a double range-separated hybrid. Each site is an O that was chosen at random, apart from its cell's others. \"HSE06, relaxed\" is no single point, but has each structure converged again in HSE06. At each charge DFT relaxed starting structures about the site. Where a first round of those gave a form of the wanted sort, with an even number of electrons, a learned potential proposed more. The lowest form of that sort was taken, which needn't be the lowest in the cell. Where hops were searched, it then settled, step by step, into any lower minimum that it reaches with its charge kept, either over less than 0.2 eV or, if that minimum is no hop away, by a way no higher than its lowest hop. The film wasn't annealed about it. At −1 it's the ion N³⁻ at the chosen O's site, or within 2.5 Å of it. At 0 that N has one hole, and at +1 it's bonded to a neighbouring O, wherever the two then lie. A lone N with two holes, or one that is bonded to several O, wasn't searched. A single hole counts as trapped if two atoms have at least 0.45 of its spin in r²SCAN, by Hirshfeld's moments. r²SCAN tends to spread a hole, and to distort the film too little about it. It may find none where a hybrid would, and the hybrids' single points may bind one too weakly. That, or a missed form, would make the correlation energy U too low. A formation energy has the Fermi level at the same method's conduction edge, counts N from ½N₂ and O from ½O₂ at rest, and has Kumagai and Oba's correction for a charge's images. A level (q/q′) is the Fermi level at which those charges' lowest forms tie. Unless they say otherwise, levels are counted from the same method's conduction edge in the perfect cell, with its atoms at rest, so a positive one is in the band. The valence edge is that cell's highest filled level, and a level under it means that the holes would rather be in the band. Two charges' forms may lie at different places, and what is calculated from both then includes the energy of that move. A site that has no such form, as one that traps nothing, has no value. At 30 sites of ten such defects in three compositions, r²SCAN's search was repeated with up to twice the starts and other random shakes. Of their 55 forms, 51 kept their energy within 0.05 eV. The other four differed by 0.3 to 0.5 eV (20 to 35% of r²SCAN's mean gap), two each way, so a search can miss a lower form. In cells four times as large, relaxed again in r²SCAN at the lower cutoff and with no new search, 55 formation energies moved by 0.13 eV, and 39 levels by 0.12 (root mean squares; both about 9% of that gap). Those of charged added O, of two holes and of two trapped electrons moved by up to 0.5. At the same structures, 16 r²SCAN levels differed in VASP by 0.04 eV, and 47 formation energies by 0.08 (root mean squares; 3 and 6% of that gap). From each method's conduction edge, 27 two-electron levels of added O, and of N, F or Cl in an O's place, lay on average 0.60 eV higher in r²SCAN than in the RPA with G₀W₀'s edge, and 0.42 higher in HSE06 (20 and 14% of G₀W₀'s gap). DD-PBE0's and HISS's differed from the RPA's by 2 and 4% of it (root mean squares). No energy or level of this defect in an amorphous film was compared with a measurement, so those and their trends with composition are unchecked. In crystals, the enthalpies of making Zn₃N₂, GaN and InN from their metals' oxides and N₂, with O₂ given off, were compared with measured ones, at 298 K and with r²SCAN's harmonic modes. HSE06's were 8% too low (0.39 eV for each N; a root mean square), which misses our bar of 0.2 eV, DD-PBE0's 8%, r²SCAN's 6% and HISS's 3%. HSE06's changes between metals were off by 22% of the measured changes, within our bar of 50%. In crystalline ZnO, the (0/−1) level's depth under the conduction edge was compared with a measured optical threshold. HSE06's was 45% too shallow (0.95 eV), which misses our bar of 0.3 eV, r²SCAN's 72%, DD-PBE0's 30% and HISS's 27%, though a threshold can overstate a level's depth. There HSE06 puts most of the neutral form's hole on N, as is observed. The level's change between oxides is unchecked. HSE06's gap of amorphous InGaZnO₄ is 21% under measured ones, and DD-PBE0's and HISS's are 8 to 9% over."], "members": [{"member": "cell 1, site 162 (InGa2)", "r²SCAN": 4.81, "HSE06": 4.9, "DD-PBE0": 4.92, "HISS": 5.02, "HSE06, relaxed": 4.9}, {"member": "cell 1, site 82 (In2GaZn)", "r²SCAN": 4.85, "HSE06": 5.02, "DD-PBE0": 5.08, "HISS": 5.31, "HSE06, relaxed": 5.02}, {"member": "cell 2, site 158 (In2Ga)", "r²SCAN": 4.59, "HSE06": 4.62, "DD-PBE0": 4.62, "HISS": 4.67, "HSE06, relaxed": 4.62}, {"member": "cell 2, site 93 (InGa2)", "r²SCAN": 4.53, "HSE06": 4.58, "DD-PBE0": 4.59, "HISS": 4.65, "HSE06, relaxed": 4.58}, {"member": "cell 3, site 127 (InGa2Zn)", "note": "Its own metals are InGa2.", "r²SCAN": 4.82, "HSE06": 4.84, "DD-PBE0": 4.83, "HISS": 4.82, "HSE06, relaxed": 4.84}, {"member": "cell 3, site 137 (InGaZn2)", "r²SCAN": 4.5, "HSE06": 4.77, "DD-PBE0": 4.83, "HISS": 4.97, "HSE06, relaxed": 4.76}, {"member": "cell 4, site 146 (In2Ga2)", "r²SCAN": 4.7, "HSE06": 4.84, "DD-PBE0": 4.87, "HISS": 5.01, "HSE06, relaxed": 4.82}, {"member": "cell 4, site 168 (In2Ga)", "r²SCAN": 4.41, "HSE06": 4.49, "DD-PBE0": 4.5, "HISS": 4.6, "HSE06, relaxed": 4.5}, {"member": "cell 5, site 104 (In2Ga2)", "note": "Its own metals are In2Ga. ", "r²SCAN": 4.74, "HSE06": 4.77, "DD-PBE0": 4.77, "HISS": 4.83, "HSE06, relaxed": 4.76}, {"member": "cell 5, site 122 (InGa2)", "note": "Its defect led to a lower form of the cell.", "r²SCAN": 4.65, "HSE06": 4.71, "DD-PBE0": 4.71, "HISS": 4.76, "HSE06, relaxed": 4.71}, {"member": "cell 6, site 103 (InGa2)", "r²SCAN": 4.45, "HSE06": 4.5, "DD-PBE0": 4.51, "HISS": 4.61, "HSE06, relaxed": 4.5}, {"member": "cell 6, site 72 (InGa2)", "r²SCAN": 4.57, "HSE06": 4.63, "DD-PBE0": 4.63, "HISS": 4.68, "HSE06, relaxed": 4.63}, {"member": "cell 7, site 124 (InGa2)", "r²SCAN": 4.55, "HSE06": 4.59, "DD-PBE0": 4.59, "HISS": 4.63, "HSE06, relaxed": 4.59}, {"member": "cell 7, site 93 (In3Ga)", "note": "Its defect led to a lower form of the cell.", "r²SCAN": 4.86, "HSE06": 5.03, "DD-PBE0": 5.06, "HISS": 5.21, "HSE06, relaxed": 5.02}, {"member": "cell 8, site 117 (In2Ga2)", "note": "Its own metals are In2Ga.", "r²SCAN": 4.8, "HSE06": 4.79, "DD-PBE0": 4.78, "HISS": 4.78, "HSE06, relaxed": 4.8}, {"member": "cell 8, site 137 (In2Ga2)", "note": "Its own metals are In2Ga.", "r²SCAN": 4.76, "HSE06": 4.79, "DD-PBE0": 4.79, "HISS": 4.83, "HSE06, relaxed": 4.81}], "agreement": {"margin": 0.05, "all methods": {"on_each_member's_sign": {"agree": 16, "disagree": 0}, "on_each_pair's_order": {"agree": 74, "disagree": 10, "too_close_to_tell": 36}}, "HSE06 against r²SCAN": {"on_each_member's_sign": {"agree": 16, "disagree": 0}, "on_each_pair's_order": {"agree": 85, "disagree": 3, "too_close_to_tell": 32}, "mean_difference": 0.08, "mean_absolute_difference_as_percent_of_the_mean_size": 1.7, "mean_absolute_difference_in_changes_between_members_as_percent_of_their_mean_size": 44.1}, "DD-PBE0 against r²SCAN": {"on_each_member's_sign": {"agree": 16, "disagree": 0}, "on_each_pair's_order": {"agree": 82, "disagree": 6, "too_close_to_tell": 32}, "mean_difference": 0.0931, "mean_absolute_difference_as_percent_of_the_mean_size": 2.1, "mean_absolute_difference_in_changes_between_members_as_percent_of_their_mean_size": 56.9}, "HISS against r²SCAN": {"on_each_member's_sign": {"agree": 16, "disagree": 0}, "on_each_pair's_order": {"agree": 75, "disagree": 10, "too_close_to_tell": 35}, "mean_difference": 0.174, "mean_absolute_difference_as_percent_of_the_mean_size": 3.8, "mean_absolute_difference_in_changes_between_members_as_percent_of_their_mean_size": 94.6}, "HSE06, relaxed against r²SCAN": {"on_each_member's_sign": {"agree": 16, "disagree": 0}, "on_each_pair's_order": {"agree": 84, "disagree": 2, "too_close_to_tell": 34}, "mean_difference": 0.0794, "mean_absolute_difference_as_percent_of_the_mean_size": 1.7, "mean_absolute_difference_in_changes_between_members_as_percent_of_their_mean_size": 41.5}}}, {"quantity": "the formation energy at charge −1, in eV", "methods_and_checks": ["Plane-wave PAW DFT in our DFT code, in periodic amorphous cells of about 72 metal atoms that a learned potential quenched and r²SCAN relaxed. r²SCAN found the structures, and the hybrids are single points there. DD-PBE0 has 1/ε∞ of exact exchange, and HISS is a double range-separated hybrid. Each site is an O that was chosen at random, apart from its cell's others. \"HSE06, relaxed\" is no single point, but has each structure converged again in HSE06. At each charge DFT relaxed starting structures about the site. Where a first round of those gave a form of the wanted sort, with an even number of electrons, a learned potential proposed more. The lowest form of that sort was taken, which needn't be the lowest in the cell. Where hops were searched, it then settled, step by step, into any lower minimum that it reaches with its charge kept, either over less than 0.2 eV or, if that minimum is no hop away, by a way no higher than its lowest hop. The film wasn't annealed about it. At −1 it's the ion N³⁻ at the chosen O's site, or within 2.5 Å of it. At 0 that N has one hole, and at +1 it's bonded to a neighbouring O, wherever the two then lie. A lone N with two holes, or one that is bonded to several O, wasn't searched. A single hole counts as trapped if two atoms have at least 0.45 of its spin in r²SCAN, by Hirshfeld's moments. r²SCAN tends to spread a hole, and to distort the film too little about it. It may find none where a hybrid would, and the hybrids' single points may bind one too weakly. That, or a missed form, would make the correlation energy U too low. A formation energy has the Fermi level at the same method's conduction edge, counts N from ½N₂ and O from ½O₂ at rest, and has Kumagai and Oba's correction for a charge's images. A level (q/q′) is the Fermi level at which those charges' lowest forms tie. Unless they say otherwise, levels are counted from the same method's conduction edge in the perfect cell, with its atoms at rest, so a positive one is in the band. The valence edge is that cell's highest filled level, and a level under it means that the holes would rather be in the band. Two charges' forms may lie at different places, and what is calculated from both then includes the energy of that move. A site that has no such form, as one that traps nothing, has no value. At 30 sites of ten such defects in three compositions, r²SCAN's search was repeated with up to twice the starts and other random shakes. Of their 55 forms, 51 kept their energy within 0.05 eV. The other four differed by 0.3 to 0.5 eV (20 to 35% of r²SCAN's mean gap), two each way, so a search can miss a lower form. In cells four times as large, relaxed again in r²SCAN at the lower cutoff and with no new search, 55 formation energies moved by 0.13 eV, and 39 levels by 0.12 (root mean squares; both about 9% of that gap). Those of charged added O, of two holes and of two trapped electrons moved by up to 0.5. At the same structures, 16 r²SCAN levels differed in VASP by 0.04 eV, and 47 formation energies by 0.08 (root mean squares; 3 and 6% of that gap). From each method's conduction edge, 27 two-electron levels of added O, and of N, F or Cl in an O's place, lay on average 0.60 eV higher in r²SCAN than in the RPA with G₀W₀'s edge, and 0.42 higher in HSE06 (20 and 14% of G₀W₀'s gap). DD-PBE0's and HISS's differed from the RPA's by 2 and 4% of it (root mean squares). No energy or level of this defect in an amorphous film was compared with a measurement, so those and their trends with composition are unchecked. In crystals, the enthalpies of making Zn₃N₂, GaN and InN from their metals' oxides and N₂, with O₂ given off, were compared with measured ones, at 298 K and with r²SCAN's harmonic modes. HSE06's were 8% too low (0.39 eV for each N; a root mean square), which misses our bar of 0.2 eV, DD-PBE0's 8%, r²SCAN's 6% and HISS's 3%. HSE06's changes between metals were off by 22% of the measured changes, within our bar of 50%. In crystalline ZnO, the (0/−1) level's depth under the conduction edge was compared with a measured optical threshold. HSE06's was 45% too shallow (0.95 eV), which misses our bar of 0.3 eV, r²SCAN's 72%, DD-PBE0's 30% and HISS's 27%, though a threshold can overstate a level's depth. There HSE06 puts most of the neutral form's hole on N, as is observed. The level's change between oxides is unchecked. HSE06's gap of amorphous InGaZnO₄ is 21% under measured ones, and DD-PBE0's and HISS's are 8 to 9% over."], "members": [{"member": "cell 1, site 162 (InGa2)", "note": "Its own metals are InGa3.", "r²SCAN": 3.91, "HSE06": 3.67, "DD-PBE0": 3.27, "HISS": 3.5, "HSE06, relaxed": 3.63}, {"member": "cell 1, site 82 (In2GaZn)", "r²SCAN": 3.92, "HSE06": 3.71, "DD-PBE0": 3.33, "HISS": 3.6, "HSE06, relaxed": 3.65}, {"member": "cell 2, site 158 (In2Ga)", "note": "Its own metals are In3GaZn.", "r²SCAN": 4.07, "HSE06": 3.82, "DD-PBE0": 3.43, "HISS": 3.69, "HSE06, relaxed": 3.78}, {"member": "cell 2, site 93 (InGa2)", "note": "Its own metals are InGa2Zn.", "r²SCAN": 4.12, "HSE06": 3.84, "DD-PBE0": 3.44, "HISS": 3.66, "HSE06, relaxed": 3.81}, {"member": "cell 3, site 127 (InGa2Zn)", "r²SCAN": 3.77, "HSE06": 3.55, "DD-PBE0": 3.15, "HISS": 3.35, "HSE06, relaxed": 3.48}, {"member": "cell 3, site 137 (InGaZn2)", "r²SCAN": 3.61, "HSE06": 3.31, "DD-PBE0": 2.89, "HISS": 2.96, "HSE06, relaxed": 3.28}, {"member": "cell 4, site 146 (In2Ga2)", "r²SCAN": 3.54, "HSE06": 3.34, "DD-PBE0": 2.97, "HISS": 3.27}, {"member": "cell 4, site 168 (In2Ga)", "note": "Its own metals are In2Ga2.", "r²SCAN": 3.67, "HSE06": 3.49, "DD-PBE0": 3.1, "HISS": 3.41, "HSE06, relaxed": 3.45}, {"member": "cell 5, site 104 (In2Ga2)", "r²SCAN": 3.82, "HSE06": 3.52, "DD-PBE0": 3.11, "HISS": 3.22, "HSE06, relaxed": 3.49}, {"member": "cell 5, site 122 (InGa2)", "note": "Its own metals are InGa3. Its defect led to a lower form of the cell.", "r²SCAN": 3.52, "HSE06": 3.32, "DD-PBE0": 2.93, "HISS": 3.15, "HSE06, relaxed": 3.28}, {"member": "cell 6, site 103 (InGa2)", "note": "Its own metals are InGa2Zn. ", "r²SCAN": 3.63, "HSE06": 3.37, "DD-PBE0": 2.96, "HISS": 3.18, "HSE06, relaxed": 3.33}, {"member": "cell 6, site 72 (InGa2)", "r²SCAN": 3.88, "HSE06": 3.71, "DD-PBE0": 3.31, "HISS": 3.51, "HSE06, relaxed": 3.67}, {"member": "cell 7, site 124 (InGa2)", "r²SCAN": 3.9, "HSE06": 3.54, "DD-PBE0": 3.09, "HISS": 3.13, "HSE06, relaxed": 3.48}, {"member": "cell 7, site 93 (In3Ga)", "note": "Its defect led to a lower form of the cell.", "r²SCAN": 3.8, "HSE06": 3.57, "DD-PBE0": 3.18, "HISS": 3.41, "HSE06, relaxed": 3.53}, {"member": "cell 8, site 117 (In2Ga2)", "r²SCAN": 3.89, "HSE06": 3.58, "DD-PBE0": 3.17, "HISS": 3.3, "HSE06, relaxed": 3.55}, {"member": "cell 8, site 137 (In2Ga2)", "r²SCAN": 3.71, "HSE06": 3.48, "DD-PBE0": 3.08, "HISS": 3.3, "HSE06, relaxed": 3.45}], "agreement": {"margin": 0.05, "all methods": {"on_each_member's_sign": {"agree": 16, "disagree": 0}, "on_each_pair's_order": {"agree": 77, "disagree": 14, "too_close_to_tell": 29}}, "HSE06 against r²SCAN": {"on_each_member's_sign": {"agree": 16, "disagree": 0}, "on_each_pair's_order": {"agree": 90, "disagree": 0, "too_close_to_tell": 30}, "mean_difference": -0.246, "mean_absolute_difference_as_percent_of_the_mean_size": 6.5, "mean_absolute_difference_in_changes_between_members_as_percent_of_their_mean_size": 29.6}, "DD-PBE0 against r²SCAN": {"on_each_member's_sign": {"agree": 16, "disagree": 0}, "on_each_pair's_order": {"agree": 88, "disagree": 3, "too_close_to_tell": 29}, "mean_difference": -0.647, "mean_absolute_difference_as_percent_of_the_mean_size": 17.0, "mean_absolute_difference_in_changes_between_members_as_percent_of_their_mean_size": 37.4}, "HISS against r²SCAN": {"on_each_member's_sign": {"agree": 16, "disagree": 0}, "on_each_pair's_order": {"agree": 77, "disagree": 14, "too_close_to_tell": 29}, "mean_difference": -0.445, "mean_absolute_difference_as_percent_of_the_mean_size": 11.7, "mean_absolute_difference_in_changes_between_members_as_percent_of_their_mean_size": 75.9}, "HSE06, relaxed against r²SCAN": {"on_each_member's_sign": {"agree": 15, "disagree": 0}, "on_each_pair's_order": {"agree": 76, "disagree": 0, "too_close_to_tell": 29}, "mean_difference": -0.291, "mean_absolute_difference_as_percent_of_the_mean_size": 7.6, "mean_absolute_difference_in_changes_between_members_as_percent_of_their_mean_size": 30.3}}}, {"quantity": "the energy of filling the same site's vacancy from ½N₂, from charge 0 to −1, with electrons at the conduction edge, in eV", "methods_and_checks": ["Plane-wave PAW DFT in our DFT code, in periodic amorphous cells of about 72 metal atoms that a learned potential quenched and r²SCAN relaxed. r²SCAN found the structures, and the hybrids are single points there. DD-PBE0 has 1/ε∞ of exact exchange, and HISS is a double range-separated hybrid. Each site is an O that was chosen at random, apart from its cell's others. \"HSE06, relaxed\" is no single point, but has each structure converged again in HSE06. At each charge DFT relaxed starting structures about the site. Where a first round of those gave a form of the wanted sort, with an even number of electrons, a learned potential proposed more. The lowest form of that sort was taken, which needn't be the lowest in the cell. Where hops were searched, it then settled, step by step, into any lower minimum that it reaches with its charge kept, either over less than 0.2 eV or, if that minimum is no hop away, by a way no higher than its lowest hop. The film wasn't annealed about it. At −1 it's the ion N³⁻ at the chosen O's site, or within 2.5 Å of it. At 0 that N has one hole, and at +1 it's bonded to a neighbouring O, wherever the two then lie. A lone N with two holes, or one that is bonded to several O, wasn't searched. A single hole counts as trapped if two atoms have at least 0.45 of its spin in r²SCAN, by Hirshfeld's moments. r²SCAN tends to spread a hole, and to distort the film too little about it. It may find none where a hybrid would, and the hybrids' single points may bind one too weakly. That, or a missed form, would make the correlation energy U too low. A formation energy has the Fermi level at the same method's conduction edge, counts N from ½N₂ and O from ½O₂ at rest, and has Kumagai and Oba's correction for a charge's images. A level (q/q′) is the Fermi level at which those charges' lowest forms tie. Unless they say otherwise, levels are counted from the same method's conduction edge in the perfect cell, with its atoms at rest, so a positive one is in the band. The valence edge is that cell's highest filled level, and a level under it means that the holes would rather be in the band. Two charges' forms may lie at different places, and what is calculated from both then includes the energy of that move. A site that has no such form, as one that traps nothing, has no value. At 30 sites of ten such defects in three compositions, r²SCAN's search was repeated with up to twice the starts and other random shakes. Of their 55 forms, 51 kept their energy within 0.05 eV. The other four differed by 0.3 to 0.5 eV (20 to 35% of r²SCAN's mean gap), two each way, so a search can miss a lower form. In cells four times as large, relaxed again in r²SCAN at the lower cutoff and with no new search, 55 formation energies moved by 0.13 eV, and 39 levels by 0.12 (root mean squares; both about 9% of that gap). Those of charged added O, of two holes and of two trapped electrons moved by up to 0.5. At the same structures, 16 r²SCAN levels differed in VASP by 0.04 eV, and 47 formation energies by 0.08 (root mean squares; 3 and 6% of that gap). From each method's conduction edge, 27 two-electron levels of added O, and of N, F or Cl in an O's place, lay on average 0.60 eV higher in r²SCAN than in the RPA with G₀W₀'s edge, and 0.42 higher in HSE06 (20 and 14% of G₀W₀'s gap). DD-PBE0's and HISS's differed from the RPA's by 2 and 4% of it (root mean squares). No energy or level of this defect in an amorphous film was compared with a measurement, so those and their trends with composition are unchecked. In crystals, the enthalpies of making Zn₃N₂, GaN and InN from their metals' oxides and N₂, with O₂ given off, were compared with measured ones, at 298 K and with r²SCAN's harmonic modes. HSE06's were 8% too low (0.39 eV for each N; a root mean square), which misses our bar of 0.2 eV, DD-PBE0's 8%, r²SCAN's 6% and HISS's 3%. HSE06's changes between metals were off by 22% of the measured changes, within our bar of 50%. In crystalline ZnO, the (0/−1) level's depth under the conduction edge was compared with a measured optical threshold. HSE06's was 45% too shallow (0.95 eV), which misses our bar of 0.3 eV, r²SCAN's 72%, DD-PBE0's 30% and HISS's 27%, though a threshold can overstate a level's depth. There HSE06 puts most of the neutral form's hole on N, as is observed. The level's change between oxides is unchecked. HSE06's gap of amorphous InGaZnO₄ is 21% under measured ones, and DD-PBE0's and HISS's are 8 to 9% over."], "members": [{"member": "cell 1, site 162 (InGa2)", "r²SCAN": -0.16, "HSE06": -0.23, "DD-PBE0": -0.7, "HISS": -0.87, "HSE06, relaxed": -0.27}, {"member": "cell 1, site 82 (In2GaZn)", "r²SCAN": 0.5, "HSE06": 0.45, "DD-PBE0": -0.04, "HISS": -0.21, "HSE06, relaxed": 0.41}, {"member": "cell 2, site 158 (In2Ga)", "note": "The bare vacancy is shallow in r²SCAN.", "r²SCAN": 0.95, "HSE06": 0.79, "DD-PBE0": 0.25, "HISS": 0.07, "HSE06, relaxed": 0.77}, {"member": "cell 2, site 93 (InGa2)", "r²SCAN": 1.02, "HSE06": 0.96, "DD-PBE0": 0.49, "HISS": 0.43, "HSE06, relaxed": 0.94}, {"member": "cell 3, site 127 (InGa2Zn)", "r²SCAN": -0.62, "HSE06": -0.56, "DD-PBE0": -1.02, "HISS": -1.12, "HSE06, relaxed": -0.64}, {"member": "cell 3, site 137 (InGaZn2)", "r²SCAN": -0.27, "HSE06": -0.22, "DD-PBE0": -0.65, "HISS": -0.69, "HSE06, relaxed": -0.28}, {"member": "cell 4, site 146 (In2Ga2)", "r²SCAN": -0.78, "HSE06": -0.81, "DD-PBE0": -1.27, "HISS": -1.41}, {"member": "cell 4, site 168 (In2Ga)", "r²SCAN": 0.83, "HSE06": 0.86, "DD-PBE0": 0.42, "HISS": 0.39, "HSE06, relaxed": 0.82}, {"member": "cell 6, site 72 (InGa2)", "r²SCAN": -0.4, "HSE06": -0.42, "DD-PBE0": -0.91, "HISS": -1.11, "HSE06, relaxed": -0.46}, {"member": "cell 7, site 124 (InGa2)", "r²SCAN": 0.51, "HSE06": 0.31, "DD-PBE0": -0.19, "HISS": -0.5, "HSE06, relaxed": 0.23}, {"member": "cell 8, site 117 (In2Ga2)", "r²SCAN": -0.17, "HSE06": -0.31, "DD-PBE0": -0.8, "HISS": -1.08, "HSE06, relaxed": -0.33}, {"member": "cell 8, site 137 (In2Ga2)", "r²SCAN": -0.47, "HSE06": -0.46, "DD-PBE0": -0.93, "HISS": -1.03, "HSE06, relaxed": -0.51}], "agreement": {"margin": 0.05, "all methods": {"on_each_member's_sign": {"agree": 10, "disagree": 2}, "on_each_pair's_order": {"agree": 55, "disagree": 4, "too_close_to_tell": 7}}, "HSE06 against r²SCAN": {"on_each_member's_sign": {"agree": 12, "disagree": 0}, "on_each_pair's_order": {"agree": 60, "disagree": 2, "too_close_to_tell": 4}, "mean_difference": -0.0483, "mean_absolute_difference_as_percent_of_the_mean_size": 13.2, "mean_absolute_difference_in_changes_between_members_as_percent_of_their_mean_size": 13.0}, "DD-PBE0 against r²SCAN": {"on_each_member's_sign": {"agree": 10, "disagree": 1, "too_close_to_tell": 1}, "on_each_pair's_order": {"agree": 60, "disagree": 2, "too_close_to_tell": 4}, "mean_difference": -0.524, "mean_absolute_difference_as_percent_of_the_mean_size": 94.2, "mean_absolute_difference_in_changes_between_members_as_percent_of_their_mean_size": 16.7}, "HISS against r²SCAN": {"on_each_member's_sign": {"agree": 10, "disagree": 2}, "on_each_pair's_order": {"agree": 55, "disagree": 4, "too_close_to_tell": 7}, "mean_difference": -0.672, "mean_absolute_difference_as_percent_of_the_mean_size": 120.8, "mean_absolute_difference_in_changes_between_members_as_percent_of_their_mean_size": 29.2}, "HSE06, relaxed against r²SCAN": {"on_each_member's_sign": {"agree": 11, "disagree": 0}, "on_each_pair's_order": {"agree": 49, "disagree": 0, "too_close_to_tell": 6}, "mean_difference": -0.0945, "mean_absolute_difference_as_percent_of_the_mean_size": 17.6, "mean_absolute_difference_in_changes_between_members_as_percent_of_their_mean_size": 13.2}}}, {"quantity": "the energy of filling the same site's vacancy from ½N₂, from charge +2 to −1, with electrons at the conduction edge, in eV", "methods_and_checks": ["Plane-wave PAW DFT in our DFT code, in periodic amorphous cells of about 72 metal atoms that a learned potential quenched and r²SCAN relaxed. r²SCAN found the structures, and the hybrids are single points there. DD-PBE0 has 1/ε∞ of exact exchange, and HISS is a double range-separated hybrid. Each site is an O that was chosen at random, apart from its cell's others. \"HSE06, relaxed\" is no single point, but has each structure converged again in HSE06. At each charge DFT relaxed starting structures about the site. Where a first round of those gave a form of the wanted sort, with an even number of electrons, a learned potential proposed more. The lowest form of that sort was taken, which needn't be the lowest in the cell. Where hops were searched, it then settled, step by step, into any lower minimum that it reaches with its charge kept, either over less than 0.2 eV or, if that minimum is no hop away, by a way no higher than its lowest hop. The film wasn't annealed about it. At −1 it's the ion N³⁻ at the chosen O's site, or within 2.5 Å of it. At 0 that N has one hole, and at +1 it's bonded to a neighbouring O, wherever the two then lie. A lone N with two holes, or one that is bonded to several O, wasn't searched. A single hole counts as trapped if two atoms have at least 0.45 of its spin in r²SCAN, by Hirshfeld's moments. r²SCAN tends to spread a hole, and to distort the film too little about it. It may find none where a hybrid would, and the hybrids' single points may bind one too weakly. That, or a missed form, would make the correlation energy U too low. A formation energy has the Fermi level at the same method's conduction edge, counts N from ½N₂ and O from ½O₂ at rest, and has Kumagai and Oba's correction for a charge's images. A level (q/q′) is the Fermi level at which those charges' lowest forms tie. Unless they say otherwise, levels are counted from the same method's conduction edge in the perfect cell, with its atoms at rest, so a positive one is in the band. The valence edge is that cell's highest filled level, and a level under it means that the holes would rather be in the band. Two charges' forms may lie at different places, and what is calculated from both then includes the energy of that move. A site that has no such form, as one that traps nothing, has no value. At 30 sites of ten such defects in three compositions, r²SCAN's search was repeated with up to twice the starts and other random shakes. Of their 55 forms, 51 kept their energy within 0.05 eV. The other four differed by 0.3 to 0.5 eV (20 to 35% of r²SCAN's mean gap), two each way, so a search can miss a lower form. In cells four times as large, relaxed again in r²SCAN at the lower cutoff and with no new search, 55 formation energies moved by 0.13 eV, and 39 levels by 0.12 (root mean squares; both about 9% of that gap). Those of charged added O, of two holes and of two trapped electrons moved by up to 0.5. At the same structures, 16 r²SCAN levels differed in VASP by 0.04 eV, and 47 formation energies by 0.08 (root mean squares; 3 and 6% of that gap). From each method's conduction edge, 27 two-electron levels of added O, and of N, F or Cl in an O's place, lay on average 0.60 eV higher in r²SCAN than in the RPA with G₀W₀'s edge, and 0.42 higher in HSE06 (20 and 14% of G₀W₀'s gap). DD-PBE0's and HISS's differed from the RPA's by 2 and 4% of it (root mean squares). No energy or level of this defect in an amorphous film was compared with a measurement, so those and their trends with composition are unchecked. In crystals, the enthalpies of making Zn₃N₂, GaN and InN from their metals' oxides and N₂, with O₂ given off, were compared with measured ones, at 298 K and with r²SCAN's harmonic modes. HSE06's were 8% too low (0.39 eV for each N; a root mean square), which misses our bar of 0.2 eV, DD-PBE0's 8%, r²SCAN's 6% and HISS's 3%. HSE06's changes between metals were off by 22% of the measured changes, within our bar of 50%. In crystalline ZnO, the (0/−1) level's depth under the conduction edge was compared with a measured optical threshold. HSE06's was 45% too shallow (0.95 eV), which misses our bar of 0.3 eV, r²SCAN's 72%, DD-PBE0's 30% and HISS's 27%, though a threshold can overstate a level's depth. There HSE06 puts most of the neutral form's hole on N, as is observed. The level's change between oxides is unchecked. HSE06's gap of amorphous InGaZnO₄ is 21% under measured ones, and DD-PBE0's and HISS's are 8 to 9% over."], "members": [{"member": "cell 1, site 162 (InGa2)", "r²SCAN": 0.11, "HSE06": -0.23, "DD-PBE0": -1.53, "HISS": -1.47, "HSE06, relaxed": -0.29}, {"member": "cell 1, site 82 (In2GaZn)", "r²SCAN": 1.59, "HSE06": 1.11, "DD-PBE0": -0.22, "HISS": -0.13, "HSE06, relaxed": 1.03}, {"member": "cell 2, site 158 (In2Ga)", "r²SCAN": 1.04, "HSE06": 0.55, "DD-PBE0": -0.75, "HISS": -0.57, "HSE06, relaxed": 0.45}, {"member": "cell 2, site 93 (InGa2)", "r²SCAN": 1.74, "HSE06": 1.28, "DD-PBE0": -0.01, "HISS": 0.15, "HSE06, relaxed": 1.19}, {"member": "cell 3, site 127 (InGa2Zn)", "r²SCAN": 0.22, "HSE06": -0.11, "DD-PBE0": -1.37, "HISS": -1.14, "HSE06, relaxed": -0.32}, {"member": "cell 3, site 137 (InGaZn2)", "r²SCAN": -0.68, "HSE06": -1.19, "DD-PBE0": -2.56, "HISS": -2.82, "HSE06, relaxed": -1.35}, {"member": "cell 4, site 146 (In2Ga2)", "r²SCAN": -0.6, "HSE06": -1.23, "DD-PBE0": -2.58, "HISS": -2.76}, {"member": "cell 4, site 168 (In2Ga)", "r²SCAN": -0.63, "HSE06": -1.05, "DD-PBE0": -2.32, "HISS": -2.08, "HSE06, relaxed": -1.11}, {"member": "cell 6, site 72 (InGa2)", "r²SCAN": -0.49, "HSE06": -0.85, "DD-PBE0": -2.17, "HISS": -2.13, "HSE06, relaxed": -0.96}, {"member": "cell 7, site 124 (InGa2)", "r²SCAN": -0.58, "HSE06": -1.28, "DD-PBE0": -2.67, "HISS": -3.03, "HSE06, relaxed": -1.47}, {"member": "cell 8, site 117 (In2Ga2)", "r²SCAN": 0.01, "HSE06": -0.63, "DD-PBE0": -1.99, "HISS": -2.32, "HSE06, relaxed": -0.74}, {"member": "cell 8, site 137 (In2Ga2)", "r²SCAN": -0.02, "HSE06": -0.41, "DD-PBE0": -1.7, "HISS": -1.6, "HSE06, relaxed": -0.55}], "agreement": {"margin": 0.05, "all methods": {"on_each_member's_sign": {"agree": 5, "disagree": 4, "too_close_to_tell": 3}, "on_each_pair's_order": {"agree": 55, "disagree": 3, "too_close_to_tell": 8}}, "HSE06 against r²SCAN": {"on_each_member's_sign": {"agree": 8, "disagree": 2, "too_close_to_tell": 2}, "on_each_pair's_order": {"agree": 59, "disagree": 1, "too_close_to_tell": 6}, "mean_difference": -0.479, "mean_absolute_difference_as_percent_of_the_mean_size": 74.6, "mean_absolute_difference_in_changes_between_members_as_percent_of_their_mean_size": 14.8}, "DD-PBE0 against r²SCAN": {"on_each_member's_sign": {"agree": 5, "disagree": 4, "too_close_to_tell": 3}, "on_each_pair's_order": {"agree": 59, "disagree": 1, "too_close_to_tell": 6}, "mean_difference": -1.8, "mean_absolute_difference_as_percent_of_the_mean_size": 279.9, "mean_absolute_difference_in_changes_between_members_as_percent_of_their_mean_size": 19.2}, "HISS against r²SCAN": {"on_each_member's_sign": {"agree": 6, "disagree": 4, "too_close_to_tell": 2}, "on_each_pair's_order": {"agree": 57, "disagree": 3, "too_close_to_tell": 6}, "mean_difference": -1.8, "mean_absolute_difference_as_percent_of_the_mean_size": 280.3, "mean_absolute_difference_in_changes_between_members_as_percent_of_their_mean_size": 42.5}, "HSE06, relaxed against r²SCAN": {"on_each_member's_sign": {"agree": 7, "disagree": 2, "too_close_to_tell": 2}, "on_each_pair's_order": {"agree": 50, "disagree": 1, "too_close_to_tell": 4}, "mean_difference": -0.585, "mean_absolute_difference_as_percent_of_the_mean_size": 90.4, "mean_absolute_difference_in_changes_between_members_as_percent_of_their_mean_size": 15.6}}}]}